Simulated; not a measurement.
{"material": "VB on Si(111)", "family": "metallic compounds on silicon and germanium", "design": {"semiconductor": "Si", "face": "(111)", "contact": "VB"}, "name": "VB on Si(111)", "semiconductor": "Si", "semiconductor_face": "(111)", "contact": "VB", "contact_structure": "relaxed from COD 2107291", "contact_space_group": "Cmcm", "spin": "none, so any magnetic order is left out", "terminating_element": null, "segregated_element": null, "method": "Periodic cells of alternating semiconductor and contact, each with two interfaces and its own orientation of the contact, which takes the strain. The learned potential PET-MAD chose each cell's endings and arrangement. Our DFT code then relaxed all but the semiconductor's middle in r²SCAN (PAW, 480 eV). A barrier joins r²SCAN's Fermi level to the bulk's HSE06 band edges through the electrostatic potential in that middle, with spin–orbit coupling in the valence edge. It and the interface energy are means of the cell's two interfaces. The interface energy is against the bulk semiconductor and the strained contact, whose strain energy is the learned potential's, at the chemical potentials given, which are in the middle of any range that is left free, and against the pure element for any added atoms. That with no reservoir has each cell at the potentials that favour it least, of those that the two crystals allow. A relaxation has settled once its forces are under 0.12 eV/Å and the next step promises under 0.03 eV, or once they are under 0.35 eV/Å and two steps have gained under 0.03 eV.", "check_against_measurements": {"summary": "This method failed its comparison with measurements on such contacts. Against published barriers of 12 compound contacts on Si and Ge, half of them sputtered nitrides and most with one reading, it was 0.30 eV off (root mean square). The difference between two contacts was 0.36 eV off, which is worse than the 0.26 eV of predicting none, and had the right sign in only 7 of 18 pairs that differ by 0.2 eV or more. Three of the nitrides, including the worst miss, had an amorphous layer at the interface, which the calculation lacks, but it fails without them too. SiGe and interface energies are unchecked. So these values are this method's, and aren't known to be a real contact's.", "properties": {}}, "notes": ["every interface is clean and at 0 K; the search lets the outer 3 to 4 Å of each crystal mix, which for a reactive metal can take up most or all of the contact, as that may be only 11 Å thick", "the search is short and can miss the lowest arrangement, and the barriers have no image lowering or band bending", "the k-mesh is shifted to leave out the zone's centre, so states at a band's very edge aren't sampled; a negative barrier means that the Fermi level lies in the band, and its size is rough", "VASP supplied the band edges' small steps from the k-mesh to the true extrema, and the spin–orbit shift"], "electron_barrier_eV": 0.58, "hole_barrier_eV": 0.54, "hse06_band_gap_eV": 1.12, "interface_energy_J_per_m2": 1.97, "interface_energy_with_no_reservoir_J_per_m2": 2.95, "values_are": "means over the cells", "cells_without_a_result": 0, "barrier_standard_error_eV": 0.07, "barrier_standard_error_is": "from the 0.14 eV by which such a contact's cells usually scatter", "chemical_potentials_against_the_elements_eV": {"Si": 0.0, "V": -0.92, "B": -0.92}, "cells": [{"contact_face": "(110)", "contact_strains_percent": [3.5, -2.2], "area_angstrom2": 102.5, "formula": "B64Si125V80", "electron_barrier_eV": 0.61, "hole_barrier_eV": 0.51, "interface_energy_J_per_m2": 1.87, "k_mesh": [4, 4, 1], "largest_force_eV_per_angstrom": 0.041, "relaxation_settled": true, "thickest_mixed_layer_angstrom": 0.0, "contact_atoms": 144, "contact_atoms_over_3.6_angstrom_from_the_semiconductors": 88, "structure_from_the_learned_potential": {"lattice_angstrom": [[-1.923, 9.993, 0.0], [-9.616, -3.331, 0.0], [0.841, -0.078, 36.682]], "species": ["V", "V", "V", "V", "V", "V", "V", "V", "B", "B", "B", "B", "B", "B", "B", "B", "B", "B", "B", "B", "B", "B", "B", "B", "V", "V", "V", "V", "V", "V", "V", "V", "V", "V", "V", "V", "V", "V", "V", "V", "Si", "Si", "Si", "Si", "Si", "Si", "Si", "Si", "Si", "Si", "Si", "Si", "Si", "Si", "Si", "Si", "Si", "Si", "Si", "Si", "Si", "Si", "Si", "Si", "Si", "Si", "Si", "Si", "Si", "Si", "Si", "Si", "Si", "Si", "Si", "Si", "Si", "Si", "Si", "Si", "Si", "Si", "Si", "Si", "Si", "Si", "Si", "Si", "Si", "Si", "Si", "Si", "Si", "Si", "Si", "Si", "Si", "Si", "Si", "Si", "Si", "Si", "Si", "Si", "Si", "Si", "Si", "Si", "Si", "Si", "Si", "Si", "Si", "Si", "Si", "Si", "Si", "Si", "Si", "Si", "Si", "Si", "Si", "Si", "Si", "Si", "Si", "Si", "Si", "Si", "Si", "Si", "Si", "Si", "Si", "Si", "Si", "Si", "Si", "Si", "Si", "Si", "Si", "Si", "Si", "Si", "Si", "Si", "Si", "Si", "Si", "Si", "Si", "Si", "Si", "Si", "Si", "Si", "Si", "Si", "Si", "Si", "Si", "Si", "Si", "V", "V", "V", "V", "V", "V", "V", "V", "V", "V", "V", "V", "V", "V", "V", "V", "B", "B", "B", "B", "B", "B", "B", "B", "B", "B", "B", "B", "B", "B", "B", "B", "V", "V", "V", "V", "V", "V", "V", "V", "V", "V", "V", "V", "V", "V", "V", "V", "B", "B", "B", "B", "B", "B", "B", "B", "B", "B", "B", "B", "B", "B", "B", "B", "V", "V", "V", "V", "V", "V", "V", "V", "V", "V", "V", "V", "V", "V", "V", "V", "B", "B", "B", "B", "B", "B", "B", "B", "B", "B", "B", "B", "B", "B", "B", "B", "V", "V", "V", "V", "V", "V", "V", "V"], "cartesian_positions_angstrom": [[-6.247, 2.785, -15.16], [-5.524, 5.717, -15.153], [-10.349, 4.055, -15.143], [-9.626, 6.973, -15.138], [-6.974, -0.113, -15.135], [-1.444, 4.463, -15.121], [-4.806, 8.629, -15.111], [-2.153, 1.553, -15.106], [-7.58, 6.374, -14.365], [-8.321, 3.446, -14.364], [-4.21, 2.19, -14.333], [-3.51, 5.116, -14.331], [-9.043, 0.564, -14.298], [-4.942, -0.724, -14.293], [-2.786, 8.057, -14.283], [-9.756, -2.357, -14.261], [-8.861, 5.186, -14.014], [-4.761, 3.917, -13.992], [-6.21, -1.899, -13.981], [-5.494, 0.982, -13.954], [-9.577, 2.272, -13.951], [-4.05, 6.843, -13.942], [-1.411, -0.219, -13.899], [-0.681, 2.698, -13.9], [-6.852, 4.565, -13.294], [-2.03, 6.248, -13.24], [-8.255, -1.179, -13.2], [-7.555, 1.676, -13.148], [-2.763, 3.343, -13.13], [-3.504, 0.407, -13.118], [-6.141, 7.47, -13.131], [-10.925, 5.866, -13.04], [-5.256, 2.497, -12.462], [-8.551, 6.65, -12.439], [-9.282, 3.806, -12.417], [-4.528, 5.368, -12.373], [-3.802, 8.338, -12.308], [-5.946, -0.49, -12.312], [-9.995, 0.89, -12.284], [-1.142, 1.283, -12.266], [-8.432, -2.265, -11.123], [-6.659, 5.611, -11.13], [-1.822, 7.357, -11.108], [-2.493, 5.064, -11.098], [-7.123, 3.243, -11.108], [-3.408, 1.751, -11.081], [-7.906, 0.205, -10.859], [-3.775, -0.737, -10.827], [-9.646, 5.484, -10.564], [-2.49, 9.581, -10.499], [-4.72, 6.967, -10.493], [-7.539, 7.7, -10.467], [-4.719, 3.695, -10.463], [-1.497, 3.0, -10.449], [-9.201, 2.411, -10.446], [-3.81, -0.016, -8.422], [-7.699, 0.02, -8.406], [-5.652, 3.393, -8.281], [-9.564, 3.258, -8.246], [-7.728, 6.793, -8.246], [-3.953, 6.686, -8.236], [-2.003, 9.913, -8.192], [-1.826, 3.296, -8.146], [-5.741, 1.112, -7.588], [-7.645, 4.486, -7.54], [-7.77, -2.184, -7.503], [-1.935, 7.687, -7.48], [-3.774, 4.468, -7.437], [-1.965, 1.069, -7.435], [-9.534, 1.085, -7.404], [-5.805, 7.837, -7.397], [-7.693, -2.221, -5.104], [-9.616, 1.11, -5.104], [-5.77, 7.773, -5.104], [-5.77, 1.11, -5.104], [-7.693, 4.442, -5.104], [-1.923, 7.773, -5.104], [-1.923, 1.11, -5.104], [-3.846, 4.442, -5.104], [-5.77, -1.11, -4.318], [-7.693, 2.221, -4.318], [-3.846, 8.883, -4.318], [-3.846, 2.221, -4.318], [-5.77, 5.552, -4.318], [-9.616, 5.552, -4.318], [-9.616, -1.11, -4.318], [-1.923, 5.552, -4.318], [-5.77, -1.11, -1.963], [-7.693, 2.221, -1.963], [-3.846, 8.883, -1.963], [-3.846, 2.221, -1.963], [-5.77, 5.552, -1.963], [-9.616, 5.552, -1.963], [-9.616, -1.11, -1.963], [-1.923, 5.552, -1.963], [-3.846, 0.0, -1.178], [-5.77, 3.331, -1.178], [-1.923, 9.993, -1.178], [-1.923, 3.331, -1.178], [-3.846, 6.662, -1.178], [-7.693, 6.662, -1.178], [-7.693, 0.0, -1.178], [-9.616, 3.331, -1.178], [-3.846, 0.0, 1.178], [-5.77, 3.331, 1.178], [-1.923, 9.993, 1.178], [-1.923, 3.331, 1.178], [-3.846, 6.662, 1.178], [-7.693, 6.662, 1.178], [-7.693, 0.0, 1.178], [-9.616, 3.331, 1.178], [-1.923, 1.11, 1.963], [-3.846, 4.442, 1.963], [-7.693, -2.221, 1.963], [-9.616, 1.11, 1.963], [-1.923, 7.773, 1.963], [-5.77, 7.773, 1.963], [-5.77, 1.11, 1.963], [-7.693, 4.442, 1.963], [-1.923, 1.11, 4.318], [-3.846, 4.442, 4.318], [-7.693, -2.221, 4.318], [-9.616, 1.11, 4.318], [-1.923, 7.773, 4.318], [-5.77, 7.773, 4.318], [-5.77, 1.11, 4.318], [-7.693, 4.442, 4.318], [-9.616, -1.11, 5.104], [-1.923, 5.552, 5.104], [-5.77, -1.11, 5.104], [-7.693, 2.221, 5.104], [-9.616, 5.552, 5.104], [-3.846, 8.883, 5.104], [-3.846, 2.221, 5.104], [-5.77, 5.552, 5.104], [-7.741, 2.239, 7.428], [-5.786, -1.188, 7.42], [-1.957, 5.563, 7.445], [-3.807, 8.809, 7.461], [-9.623, -1.156, 7.48], [-9.645, 5.653, 7.488], [-3.839, 2.159, 7.474], [-5.772, 5.587, 7.565], [-7.673, 0.002, 8.13], [-5.794, 3.295, 8.145], [-3.85, -0.143, 8.165], [-9.662, 3.419, 8.15], [-1.889, 3.33, 8.257], [-0.076, -0.01, 8.404], [-3.796, 6.637, 8.415], [-7.719, 6.668, 8.467], [-3.677, -1.006, 10.375], [-1.049, 4.22, 10.393], [-2.896, 2.206, 10.419], [-9.851, 4.102, 10.394], [-7.469, 0.015, 10.432], [-5.909, 3.091, 10.444], [-7.641, 7.696, 10.823], [-3.386, 6.648, 10.83], [-0.399, -0.143, 10.839], [-7.798, 5.215, 10.934], [-8.707, 2.121, 11.026], [-4.818, 0.938, 11.004], [-3.859, 4.244, 11.058], [-9.575, -1.064, 11.09], [-1.275, 6.07, 12.197], [-2.603, 0.365, 12.188], [-6.749, 1.559, 12.252], [-5.346, 7.412, 12.243], [-10.034, 5.685, 12.262], [-7.465, -1.385, 12.331], [-5.984, 4.476, 12.356], [-1.923, 3.219, 12.394], [-2.945, 8.216, 12.976], [-4.369, 2.43, 13.044], [-8.489, 3.641, 13.047], [-7.759, 6.546, 13.063], [-5.121, -0.535, 13.049], [-9.231, 0.693, 13.092], [-0.3, 1.099, 13.139], [-3.698, 5.352, 13.148], [-10.556, 4.274, 13.823], [-3.094, -1.103, 13.816], [-7.199, 0.128, 13.868], [-6.474, 3.04, 13.874], [-5.758, 5.982, 13.877], [-1.675, 4.726, 13.895], [-9.83, 7.182, 13.879], [-2.387, 1.785, 13.89], [-3.653, 0.604, 14.183], [-2.204, 6.447, 14.21], [-11.094, 5.984, 14.206], [-7.746, 1.848, 14.217], [-6.294, 7.698, 14.207], [-7.028, 4.768, 14.242], [-8.458, -1.072, 14.256], [-2.944, 3.534, 14.275], [-9.797, 2.508, 15.034], [-5.709, 1.258, 15.032], [-4.27, 7.106, 15.033], [-1.623, 0.002, 15.034], [-9.081, 5.408, 15.045], [-6.427, -1.655, 15.044], [-0.902, 2.923, 15.064], [-4.999, 4.18, 15.06], [-6.743, 6.255, 15.884], [-8.904, -2.51, 15.892], [-1.935, 7.912, 15.867], [-4.095, -0.824, 15.864], [-8.182, 0.417, 15.89], [-3.382, 2.078, 15.885], [-7.468, 3.331, 15.885], [-2.654, 5.009, 15.901], [-8.809, 6.9, 16.704], [-1.356, 1.486, 16.708], [-3.998, 8.572, 16.7], [-6.162, -0.175, 16.699], [-10.251, 1.075, 16.71], [-5.445, 2.738, 16.701], [-9.533, 3.986, 16.702], [-4.724, 5.663, 16.704], [-10.074, 5.706, 17.061], [-2.618, 0.295, 17.057], [-5.264, 7.382, 17.056], [-7.426, -1.371, 17.061], [-1.899, 3.21, 17.069], [-6.704, 1.544, 17.055], [-1.175, 6.128, 17.061], [-5.989, 4.465, 17.063], [-2.52, 9.697, 17.884], [-4.684, 0.952, 17.872], [-7.33, 8.034, 17.873], [-9.493, -0.715, 17.886], [-3.966, 3.87, 17.873], [-8.772, 2.2, 17.878], [-3.241, 6.789, 17.879], [-8.055, 5.118, 17.875], [-5.714, 5.947, 18.71], [-9.806, 7.192, 18.716], [-10.527, 4.278, 18.715], [-4.992, 8.859, 18.714], [-7.159, 0.112, 18.713], [-2.345, 1.774, 18.719], [-6.436, 3.026, 18.711], [-1.627, 4.692, 18.718], [-7.788, 6.604, 19.527], [-0.329, 1.185, 19.547], [-2.972, 8.272, 19.543], [-5.137, -0.481, 19.528], [-9.227, 0.766, 19.535], [-4.411, 2.43, 19.521], [-8.511, 3.683, 19.525], [-3.692, 5.351, 19.523], [-9.053, 5.41, 19.885], [-1.591, -0.007, 19.905], [-4.236, 7.078, 19.889], [-6.403, -1.671, 19.885], [-0.871, 2.904, 19.898], [-5.677, 1.236, 19.879], [-9.77, 2.488, 19.889], [-4.954, 4.154, 19.876], [-11.111, 6.07, 20.746], [-3.654, 0.638, 20.712], [-6.299, 7.731, 20.701], [-8.473, -1.014, 20.728], [-2.932, 3.558, 20.696], [-7.747, 1.89, 20.704], [-2.22, 6.488, 20.708], [-7.026, 4.812, 20.673]]}, "structure_relaxed_in_r2scan": {"lattice_angstrom": [[-1.923, 9.993, 0.0], [-9.616, -3.331, 0.0], [0.835, -0.049, 36.707]], "species": ["V", "V", "V", "V", "V", "V", "V", "V", "B", "B", "B", "B", "B", "B", "B", "B", "B", "B", "B", "B", "B", "B", "B", "B", "V", "V", "V", "V", "V", "V", "V", "V", "V", "V", "V", "V", "V", "V", "V", "V", "Si", "Si", "Si", "Si", "Si", "Si", "Si", "Si", "Si", "Si", "Si", "Si", "Si", "Si", "Si", "Si", "Si", "Si", "Si", "Si", "Si", "Si", "Si", "Si", "Si", "Si", "Si", "Si", "Si", "Si", "Si", "Si", "Si", "Si", "Si", "Si", "Si", "Si", "Si", "Si", "Si", "Si", "Si", "Si", "Si", "Si", "Si", "Si", "Si", "Si", "Si", "Si", "Si", "Si", "Si", "Si", "Si", "Si", "Si", "Si", "Si", "Si", "Si", "Si", "Si", "Si", "Si", "Si", "Si", "Si", "Si", "Si", "Si", "Si", "Si", "Si", "Si", "Si", "Si", "Si", "Si", "Si", "Si", "Si", "Si", "Si", "Si", "Si", "Si", "Si", "Si", "Si", "Si", "Si", "Si", "Si", "Si", "Si", "Si", "Si", "Si", "Si", "Si", "Si", "Si", "Si", "Si", "Si", "Si", "Si", "Si", "Si", "Si", "Si", "Si", "Si", "Si", "Si", "Si", "Si", "Si", "Si", "Si", "Si", "Si", "V", "V", "V", "V", "V", "V", "V", "V", "V", "V", "V", "V", "V", "V", "V", "V", "B", "B", "B", "B", "B", "B", "B", "B", "B", "B", "B", "B", "B", "B", "B", "B", "V", "V", "V", "V", "V", "V", "V", "V", "V", "V", "V", "V", "V", "V", "V", "V", "B", "B", "B", "B", "B", "B", "B", "B", "B", "B", "B", "B", "B", "B", "B", "B", "V", "V", "V", "V", "V", "V", "V", "V", "V", "V", "V", "V", "V", "V", "V", "V", "B", "B", "B", "B", "B", "B", "B", "B", "B", "B", "B", "B", "B", "B", "B", "B", "V", "V", "V", "V", "V", "V", "V", "V"], "cartesian_positions_angstrom": [[-6.246, 2.768, -15.164], [-5.52, 5.701, -15.154], [-10.343, 4.035, -15.163], [-9.624, 6.955, -15.148], [-6.966, -0.129, -15.144], [-1.44, 4.443, -15.136], [-4.803, 8.611, -15.124], [-2.15, 1.536, -15.116], [-7.582, 6.365, -14.373], [-8.321, 3.438, -14.379], [-4.212, 2.184, -14.337], [-3.506, 5.108, -14.343], [-9.036, 0.546, -14.326], [-4.932, -0.731, -14.312], [-2.782, 8.043, -14.303], [-9.75, -2.371, -14.271], [-8.856, 5.174, -14.024], [-4.751, 3.902, -13.998], [-6.197, -1.918, -13.999], [-5.482, 0.969, -13.961], [-9.567, 2.25, -13.985], [-4.035, 6.828, -13.948], [-1.403, -0.235, -13.916], [-0.669, 2.676, -13.915], [-6.843, 4.554, -13.314], [-2.007, 6.231, -13.26], [-8.234, -1.184, -13.21], [-7.548, 1.665, -13.176], [-2.75, 3.341, -13.136], [-3.48, 0.394, -13.126], [-6.115, 7.464, -13.162], [-10.916, 5.84, -13.064], [-5.275, 2.494, -12.446], [-8.544, 6.642, -12.426], [-9.318, 3.781, -12.444], [-4.524, 5.354, -12.358], [-3.78, 8.331, -12.306], [-5.912, -0.521, -12.339], [-9.99, 0.877, -12.31], [-1.147, 1.266, -12.261], [-8.456, -2.306, -11.168], [-6.657, 5.612, -11.144], [-1.823, 7.333, -11.1], [-2.5, 5.066, -11.109], [-7.202, 3.242, -11.145], [-3.418, 1.8, -11.12], [-7.855, 0.224, -10.928], [-3.725, -0.731, -10.852], [-9.612, 5.454, -10.502], [-2.51, 9.582, -10.484], [-4.676, 6.975, -10.494], [-7.486, 7.715, -10.46], [-4.945, 3.731, -10.441], [-1.497, 2.996, -10.458], [-9.276, 2.394, -10.466], [-3.81, -0.018, -8.421], [-7.71, 0.01, -8.44], [-5.673, 3.39, -8.218], [-9.594, 3.266, -8.264], [-7.744, 6.78, -8.257], [-3.943, 6.684, -8.234], [-2.017, 9.915, -8.199], [-1.842, 3.3, -8.16], [-5.75, 1.09, -7.588], [-7.671, 4.484, -7.525], [-7.776, -2.19, -7.505], [-1.943, 7.698, -7.468], [-3.782, 4.466, -7.429], [-1.968, 1.075, -7.429], [-9.546, 1.088, -7.413], [-5.812, 7.824, -7.405], [-7.693, -2.221, -5.104], [-9.616, 1.11, -5.104], [-5.77, 7.773, -5.104], [-5.77, 1.11, -5.104], [-7.693, 4.442, -5.104], [-1.923, 7.773, -5.104], [-1.923, 1.11, -5.104], [-3.846, 4.442, -5.104], [-5.77, -1.11, -4.318], [-7.693, 2.221, -4.318], [-3.846, 8.883, -4.318], [-3.846, 2.221, -4.318], [-5.77, 5.552, -4.318], [-9.616, 5.552, -4.318], [-9.616, -1.11, -4.318], [-1.923, 5.552, -4.318], [-5.77, -1.11, -1.963], [-7.693, 2.221, -1.963], [-3.846, 8.883, -1.963], [-3.846, 2.221, -1.963], [-5.77, 5.552, -1.963], [-9.616, 5.552, -1.963], [-9.616, -1.11, -1.963], [-1.923, 5.552, -1.963], [-3.846, 0.0, -1.178], [-5.77, 3.331, -1.178], [-1.923, 9.993, -1.178], [-1.923, 3.331, -1.178], [-3.846, 6.662, -1.178], [-7.693, 6.662, -1.178], [-7.693, 0.0, -1.178], [-9.616, 3.331, -1.178], [-3.846, 0.0, 1.178], [-5.77, 3.331, 1.178], [-1.923, 9.993, 1.178], [-1.923, 3.331, 1.178], [-3.846, 6.662, 1.178], [-7.693, 6.662, 1.178], [-7.693, 0.0, 1.178], [-9.616, 3.331, 1.178], [-1.923, 1.11, 1.963], [-3.846, 4.442, 1.963], [-7.693, -2.221, 1.963], [-9.616, 1.11, 1.963], [-1.923, 7.773, 1.963], [-5.77, 7.773, 1.963], [-5.77, 1.11, 1.963], [-7.693, 4.442, 1.963], [-1.923, 1.11, 4.318], [-3.846, 4.442, 4.318], [-7.693, -2.221, 4.318], [-9.616, 1.11, 4.318], [-1.923, 7.773, 4.318], [-5.77, 7.773, 4.318], [-5.77, 1.11, 4.318], [-7.693, 4.442, 4.318], [-9.616, -1.11, 5.104], [-1.923, 5.552, 5.104], [-5.77, -1.11, 5.104], [-7.693, 2.221, 5.104], [-9.616, 5.552, 5.104], [-3.846, 8.883, 5.104], [-3.846, 2.221, 5.104], [-5.77, 5.552, 5.104], [-7.747, 2.246, 7.426], [-5.777, -1.191, 7.429], [-1.965, 5.545, 7.447], [-3.793, 8.812, 7.458], [-9.632, -1.151, 7.475], [-9.647, 5.649, 7.479], [-3.836, 2.154, 7.45], [-5.77, 5.585, 7.55], [-7.676, 0.005, 8.128], [-5.784, 3.289, 8.13], [-3.831, -0.15, 8.177], [-9.675, 3.418, 8.156], [-1.914, 3.314, 8.263], [-0.062, -0.002, 8.419], [-3.801, 6.633, 8.424], [-7.715, 6.646, 8.479], [-3.679, -0.985, 10.394], [-0.98, 4.248, 10.38], [-2.844, 2.188, 10.41], [-9.854, 4.123, 10.392], [-7.585, 0.076, 10.443], [-5.843, 3.064, 10.434], [-7.639, 7.738, 10.863], [-3.431, 6.676, 10.861], [-0.358, -0.187, 10.871], [-7.782, 5.219, 10.947], [-8.69, 2.185, 11.064], [-4.799, 0.946, 11.046], [-3.791, 4.207, 11.122], [-9.62, -1.067, 11.148], [-1.292, 6.073, 12.191], [-2.57, 0.381, 12.207], [-6.746, 1.574, 12.258], [-5.344, 7.45, 12.274], [-10.014, 5.663, 12.29], [-7.47, -1.354, 12.326], [-5.951, 4.473, 12.342], [-1.901, 3.241, 12.407], [-2.947, 8.213, 13.001], [-4.372, 2.426, 13.098], [-8.476, 3.652, 13.076], [-7.753, 6.544, 13.054], [-5.122, -0.54, 13.057], [-9.206, 0.705, 13.118], [-0.294, 1.089, 13.175], [-3.708, 5.36, 13.183], [-10.553, 4.275, 13.857], [-3.088, -1.092, 13.857], [-7.183, 0.134, 13.891], [-6.467, 3.055, 13.894], [-5.758, 5.995, 13.891], [-1.671, 4.732, 13.922], [-9.813, 7.19, 13.893], [-2.372, 1.801, 13.918], [-3.634, 0.605, 14.206], [-2.193, 6.448, 14.232], [-11.08, 5.983, 14.231], [-7.728, 1.857, 14.248], [-6.286, 7.703, 14.236], [-7.007, 4.771, 14.254], [-8.444, -1.073, 14.277], [-2.926, 3.535, 14.302], [-9.787, 2.52, 15.049], [-5.695, 1.27, 15.049], [-4.261, 7.11, 15.061], [-1.608, 0.012, 15.059], [-9.064, 5.413, 15.067], [-6.413, -1.642, 15.062], [-0.886, 2.934, 15.085], [-4.984, 4.188, 15.079], [-6.742, 6.26, 15.904], [-8.9, -2.509, 15.914], [-1.928, 7.915, 15.889], [-4.091, -0.82, 15.883], [-8.178, 0.422, 15.905], [-3.375, 2.076, 15.911], [-7.457, 3.334, 15.902], [-2.65, 5.014, 15.921], [-8.802, 6.912, 16.72], [-1.349, 1.499, 16.73], [-3.992, 8.584, 16.723], [-6.157, -0.163, 16.72], [-10.244, 1.088, 16.728], [-5.438, 2.75, 16.723], [-9.524, 3.998, 16.722], [-4.718, 5.675, 16.724], [-10.066, 5.712, 17.077], [-2.611, 0.301, 17.075], [-5.259, 7.389, 17.073], [-7.419, -1.366, 17.074], [-1.893, 3.217, 17.085], [-6.698, 1.551, 17.073], [-1.168, 6.135, 17.078], [-5.982, 4.473, 17.08], [-2.508, 9.709, 17.899], [-4.673, 0.963, 17.889], [-7.32, 8.047, 17.893], [-9.481, -0.702, 17.898], [-3.954, 3.882, 17.893], [-8.763, 2.214, 17.892], [-3.232, 6.801, 17.899], [-8.042, 5.132, 17.894], [-5.715, 5.955, 18.731], [-9.806, 7.201, 18.733], [-10.528, 4.287, 18.732], [-4.993, 8.87, 18.73], [-7.161, 0.119, 18.729], [-2.347, 1.781, 18.736], [-6.437, 3.031, 18.726], [-1.628, 4.699, 18.732], [-7.783, 6.621, 19.544], [-0.324, 1.199, 19.562], [-2.968, 8.286, 19.559], [-5.133, -0.466, 19.546], [-9.222, 0.78, 19.549], [-4.407, 2.444, 19.541], [-8.506, 3.697, 19.539], [-3.688, 5.365, 19.543], [-9.047, 5.419, 19.897], [-1.585, 0.004, 19.919], [-4.23, 7.086, 19.904], [-6.399, -1.662, 19.899], [-0.866, 2.912, 19.91], [-5.671, 1.244, 19.894], [-9.766, 2.496, 19.901], [-4.95, 4.164, 19.893], [-11.102, 6.087, 20.752], [-3.646, 0.659, 20.725], [-6.294, 7.752, 20.715], [-8.465, -0.998, 20.739], [-2.929, 3.573, 20.715], [-7.742, 1.909, 20.706], [-2.215, 6.505, 20.724], [-7.022, 4.834, 20.691]]}}, {"contact_face": "(110)", "contact_strains_percent": [3.5, -2.2], "area_angstrom2": 102.5, "formula": "B64Si124V80", "electron_barrier_eV": 0.61, "hole_barrier_eV": 0.51, "interface_energy_J_per_m2": 1.92, "depth_of_the_deepest_atom_whose_bonding_differs_from_the_bulks_angstrom": 3.7, "k_mesh": [4, 4, 1], "largest_force_eV_per_angstrom": 0.056, "relaxation_settled": true, "thickest_mixed_layer_angstrom": 0.0, "contact_atoms": 144, "contact_atoms_over_3.6_angstrom_from_the_semiconductors": 86, "structure_from_the_learned_potential": {"lattice_angstrom": [[-1.923, 9.993, 0.0], [-9.616, -3.331, 0.0], [2.176, 5.953, 36.686]], "species": ["V", "V", "V", "V", "V", "V", "V", "V", "B", "B", "B", "B", "B", "B", "B", "B", "B", "B", "B", "B", "B", "B", "B", "B", "V", "V", "V", "V", "V", "V", "V", "V", "V", "V", "V", "V", "V", "V", "V", "V", "Si", "Si", "Si", "Si", "Si", "Si", "Si", "Si", "Si", "Si", "Si", "Si", "Si", "Si", "Si", "Si", "Si", "Si", "Si", "Si", "Si", "Si", "Si", "Si", "Si", "Si", "Si", "Si", "Si", "Si", "Si", "Si", "Si", "Si", "Si", "Si", "Si", "Si", "Si", "Si", "Si", "Si", "Si", "Si", "Si", "Si", "Si", "Si", "Si", "Si", "Si", "Si", "Si", "Si", "Si", "Si", "Si", "Si", "Si", "Si", "Si", "Si", "Si", "Si", "Si", "Si", "Si", "Si", "Si", "Si", "Si", "Si", "Si", "Si", "Si", "Si", "Si", "Si", "Si", "Si", "Si", "Si", "Si", "Si", "Si", "Si", "Si", "Si", "Si", "Si", "Si", "Si", "Si", "Si", "Si", "Si", "Si", "Si", "Si", "Si", "Si", "Si", "Si", "Si", "Si", "Si", "Si", "Si", "Si", "Si", "Si", "Si", "Si", "Si", "Si", "Si", "Si", "Si", "Si", "Si", "Si", "Si", "Si", "Si", "V", "V", "V", "V", "V", "V", "V", "V", "V", "V", "V", "V", "V", "V", "V", "V", "B", "B", "B", "B", "B", "B", "B", "B", "B", "B", "B", "B", "B", "B", "B", "B", "V", "V", "V", "V", "V", "V", "V", "V", "V", "V", "V", "V", "V", "V", "V", "V", "B", "B", "B", "B", "B", "B", "B", "B", "B", "B", "B", "B", "B", "B", "B", "B", "V", "V", "V", "V", "V", "V", "V", "V", "V", "V", "V", "V", "V", "V", "V", "V", "B", "B", "B", "B", "B", "B", "B", "B", "B", "B", "B", "B", "B", "B", "B", "B", "V", "V", "V", "V", "V", "V", "V", "V"], "cartesian_positions_angstrom": [[-6.648, 6.173, -15.094], [-8.836, -2.557, -15.084], [-7.373, 3.24, -15.078], [-1.857, 7.841, -15.061], [-3.3, 2.0, -15.046], [-2.572, 4.929, -15.049], [-8.106, 0.351, -15.052], [-4.016, -0.902, -15.04], [-8.681, 6.781, -14.332], [-4.592, 5.507, -14.256], [-9.404, 3.841, -14.254], [-1.24, 1.362, -14.233], [-10.133, 0.96, -14.223], [-3.882, 8.433, -14.223], [-5.314, 2.574, -14.21], [-6.046, -0.309, -14.215], [-8.137, 5.024, -13.963], [-7.431, 7.963, -13.9], [-4.048, 3.777, -13.869], [-9.595, -0.756, -13.875], [-8.856, 2.135, -13.878], [-2.621, 9.636, -13.875], [-3.334, 6.714, -13.866], [-4.778, 0.854, -13.827], [-10.127, 5.675, -13.212], [-7.542, -1.434, -13.157], [-6.064, 4.366, -13.136], [-5.374, 7.267, -13.13], [-1.98, 3.162, -13.065], [-2.703, 0.231, -13.045], [-1.25, 6.085, -13.028], [-6.788, 1.464, -12.998], [-7.712, 6.418, -12.436], [-9.796, -2.259, -12.317], [-8.324, 3.561, -12.324], [-3.633, 5.225, -12.293], [-4.268, 2.268, -12.263], [-9.184, 0.712, -12.254], [-2.86, 8.155, -12.248], [-5.137, -0.679, -12.177], [-10.278, 4.501, -11.113], [-9.604, 7.152, -11.105], [-4.948, 8.664, -11.089], [-5.846, 5.612, -11.049], [-2.023, 1.88, -10.972], [-7.327, -0.241, -10.862], [-6.137, 3.166, -10.845], [-1.796, 4.375, -10.841], [-9.378, 2.423, -10.433], [-3.79, 6.696, -10.416], [-4.034, 0.694, -10.396], [-2.087, 9.622, -10.378], [-7.282, 7.489, -10.366], [-1.902, 3.399, -8.456], [-5.838, 3.322, -8.428], [-7.65, -0.056, -8.412], [-9.573, 3.24, -8.217], [-7.642, 6.786, -8.161], [-3.842, 0.119, -8.136], [-3.829, 6.649, -8.115], [-1.955, 9.937, -8.101], [-3.873, 4.377, -7.529], [-7.674, 4.479, -7.528], [-9.569, 1.028, -7.478], [-5.838, 1.143, -7.476], [-7.702, -2.204, -7.458], [-1.902, 1.207, -7.457], [-1.877, 7.705, -7.418], [-5.718, 7.856, -7.412], [-7.693, -2.221, -5.104], [-9.616, 1.11, -5.104], [-5.77, 7.773, -5.104], [-5.77, 1.11, -5.104], [-7.693, 4.442, -5.104], [-1.923, 7.773, -5.104], [-1.923, 1.11, -5.104], [-3.846, 4.442, -5.104], [-5.77, -1.11, -4.318], [-7.693, 2.221, -4.318], [-3.846, 8.883, -4.318], [-3.846, 2.221, -4.318], [-5.77, 5.552, -4.318], [-9.616, 5.552, -4.318], [-9.616, -1.11, -4.318], [-1.923, 5.552, -4.318], [-5.77, -1.11, -1.963], [-7.693, 2.221, -1.963], [-3.846, 8.883, -1.963], [-3.846, 2.221, -1.963], [-5.77, 5.552, -1.963], [-9.616, 5.552, -1.963], [-9.616, -1.11, -1.963], [-1.923, 5.552, -1.963], [-3.846, 0.0, -1.178], [-5.77, 3.331, -1.178], [-1.923, 9.993, -1.178], [-1.923, 3.331, -1.178], [-3.846, 6.662, -1.178], [-7.693, 6.662, -1.178], [-7.693, 0.0, -1.178], [-9.616, 3.331, -1.178], [-3.846, 0.0, 1.178], [-5.77, 3.331, 1.178], [-1.923, 9.993, 1.178], [-1.923, 3.331, 1.178], [-3.846, 6.662, 1.178], [-7.693, 6.662, 1.178], [-7.693, 0.0, 1.178], [-9.616, 3.331, 1.178], [-1.923, 1.11, 1.963], [-3.846, 4.442, 1.963], [-7.693, -2.221, 1.963], [-9.616, 1.11, 1.963], [-1.923, 7.773, 1.963], [-5.77, 7.773, 1.963], [-5.77, 1.11, 1.963], [-7.693, 4.442, 1.963], [-1.923, 1.11, 4.318], [-3.846, 4.442, 4.318], [-7.693, -2.221, 4.318], [-9.616, 1.11, 4.318], [-1.923, 7.773, 4.318], [-5.77, 7.773, 4.318], [-5.77, 1.11, 4.318], [-7.693, 4.442, 4.318], [-9.616, -1.11, 5.104], [-1.923, 5.552, 5.104], [-5.77, -1.11, 5.104], [-7.693, 2.221, 5.104], [-9.616, 5.552, 5.104], [-3.846, 8.883, 5.104], [-3.846, 2.221, 5.104], [-5.77, 5.552, 5.104], [-3.828, 2.181, 7.395], [-9.679, 5.593, 7.408], [-5.746, -1.085, 7.439], [-7.657, 2.277, 7.45], [-5.839, 5.504, 7.46], [-1.951, 5.489, 7.495], [-9.58, -1.131, 7.517], [-9.63, 3.384, 8.116], [-3.866, 8.863, 7.764], [-7.645, 0.064, 8.173], [-7.77, 6.689, 8.192], [-5.687, 3.292, 8.268], [-3.926, 6.512, 8.288], [-1.924, 3.222, 8.295], [-3.923, 0.042, 8.429], [-9.566, -3.309, 8.438], [-9.409, 3.974, 10.35], [-7.179, 0.267, 10.454], [-8.276, 7.008, 10.464], [-3.829, 8.823, 10.451], [-4.843, 3.085, 10.505], [-2.447, 2.449, 10.531], [-4.118, 5.678, 10.544], [-1.872, 4.858, 10.717], [-4.134, 0.668, 10.834], [-11.282, 6.662, 10.913], [-7.286, 4.896, 11.064], [-2.275, 7.172, 11.123], [-9.132, -0.876, 11.138], [-6.396, 8.202, 11.118], [-8.055, 2.327, 11.215], [-9.414, 5.694, 12.262], [-6.775, -1.321, 12.274], [-1.953, 0.468, 12.276], [-5.999, 1.628, 12.286], [-4.52, 7.438, 12.365], [-10.133, 2.81, 12.396], [-5.319, 4.561, 12.39], [-1.284, 3.348, 12.465], [-6.944, 6.607, 13.064], [-3.584, 2.498, 13.106], [-2.866, 5.438, 13.122], [-8.405, 0.756, 13.128], [-4.279, -0.422, 13.13], [-9.11, -2.127, 13.199], [-2.134, 8.367, 13.206], [-7.636, 3.693, 13.232], [-8.951, 7.197, 13.885], [-6.307, 0.135, 13.887], [-4.153, 8.919, 13.924], [-9.666, 4.291, 13.941], [-5.581, 3.053, 13.943], [-1.508, 1.813, 13.966], [-4.872, 5.993, 13.957], [-10.388, 1.395, 14.01], [-5.761, -1.587, 14.251], [-5.038, 1.342, 14.27], [-8.412, 5.497, 14.278], [-4.304, 4.255, 14.293], [-0.985, 0.111, 14.303], [-3.59, 7.186, 14.321], [-9.124, 2.575, 14.338], [-9.85, -0.334, 14.349], [-7.778, -0.996, 15.102], [-5.627, 7.764, 15.104], [-10.432, 6.095, 15.113], [-7.06, 1.916, 15.11], [-6.345, 4.846, 15.117], [-2.995, 0.69, 15.119], [-2.271, 3.602, 15.134], [-1.541, 6.525, 15.135], [-0.513, 1.522, 15.978], [-5.318, -0.148, 15.935], [-3.159, 8.612, 15.962], [-7.958, 6.935, 15.93], [-3.87, 5.691, 15.96], [-9.398, 1.103, 15.983], [-8.684, 4.026, 15.971], [-4.595, 2.768, 15.95], [-8.055, -2.466, 16.772], [-3.255, -0.798, 16.773], [-10.704, 4.62, 16.784], [-5.896, 6.282, 16.773], [-1.807, 5.036, 16.788], [-7.333, 0.444, 16.771], [-6.615, 3.361, 16.774], [-2.532, 2.116, 16.782], [-6.79, -1.276, 17.127], [-1.994, 0.396, 17.137], [-9.437, 5.811, 17.135], [-4.635, 7.475, 17.131], [-10.163, 2.897, 17.145], [-6.072, 1.64, 17.129], [-5.352, 4.558, 17.132], [-1.269, 3.312, 17.145], [-6.653, 8.063, 17.946], [-11.459, 6.402, 17.957], [-7.372, 5.152, 17.948], [-2.566, 6.821, 17.961], [-8.093, 2.234, 17.951], [-4.009, 0.985, 17.946], [-3.286, 3.906, 17.952], [-8.812, -0.681, 17.954], [-1.532, 1.827, 18.79], [-6.343, 0.159, 18.783], [-4.178, 8.901, 18.786], [-8.986, 7.241, 18.787], [-4.899, 5.993, 18.787], [-10.429, 1.415, 18.798], [-9.71, 4.33, 18.795], [-5.624, 3.078, 18.783], [-9.08, -2.162, 19.611], [-4.274, -0.502, 19.598], [-2.112, 8.248, 19.616], [-6.923, 6.585, 19.606], [-2.83, 5.34, 19.612], [-8.364, 0.755, 19.606], [-7.65, 3.674, 19.598], [-3.553, 2.422, 19.591], [-7.819, -0.967, 19.967], [-3.011, 0.693, 19.949], [-10.463, 6.111, 19.973], [-5.657, 7.772, 19.96], [-1.572, 6.53, 19.976], [-7.105, 1.949, 19.958], [-6.384, 4.869, 19.958], [-2.291, 3.62, 19.96], [-5.759, -1.624, 20.788], [-0.941, 0.031, 20.787], [-8.401, 5.463, 20.791], [-3.592, 7.119, 20.81], [-9.124, 2.543, 20.792], [-5.033, 1.284, 20.745], [-4.31, 4.222, 20.762], [-9.836, -0.373, 20.786]]}, "structure_relaxed_in_r2scan": {"lattice_angstrom": [[-1.923, 9.993, 0.0], [-9.616, -3.331, 0.0], [2.167, 5.964, 36.702]], "species": ["V", "V", "V", "V", "V", "V", "V", "V", "B", "B", "B", "B", "B", "B", "B", "B", "B", "B", "B", "B", "B", "B", "B", "B", "V", "V", "V", "V", "V", "V", "V", "V", "V", "V", "V", "V", "V", "V", "V", "V", "Si", "Si", "Si", "Si", "Si", "Si", "Si", "Si", "Si", "Si", "Si", "Si", "Si", "Si", "Si", "Si", "Si", "Si", "Si", "Si", "Si", "Si", "Si", "Si", "Si", "Si", "Si", "Si", "Si", "Si", "Si", "Si", "Si", "Si", "Si", "Si", "Si", "Si", "Si", "Si", "Si", "Si", "Si", "Si", "Si", "Si", "Si", "Si", "Si", "Si", "Si", "Si", "Si", "Si", "Si", "Si", "Si", "Si", "Si", "Si", "Si", "Si", "Si", "Si", "Si", "Si", "Si", "Si", "Si", "Si", "Si", "Si", "Si", "Si", "Si", "Si", "Si", "Si", "Si", "Si", "Si", "Si", "Si", "Si", "Si", "Si", "Si", "Si", "Si", "Si", "Si", "Si", "Si", "Si", "Si", "Si", "Si", "Si", "Si", "Si", "Si", "Si", "Si", "Si", "Si", "Si", "Si", "Si", "Si", "Si", "Si", "Si", "Si", "Si", "Si", "Si", "Si", "Si", "Si", "Si", "Si", "Si", "Si", "Si", "V", "V", "V", "V", "V", "V", "V", "V", "V", "V", "V", "V", "V", "V", "V", "V", "B", "B", "B", "B", "B", "B", "B", "B", "B", "B", "B", "B", "B", "B", "B", "B", "V", "V", "V", "V", "V", "V", "V", "V", "V", "V", "V", "V", "V", "V", "V", "V", "B", "B", "B", "B", "B", "B", "B", "B", "B", "B", "B", "B", "B", "B", "B", "B", "V", "V", "V", "V", "V", "V", "V", "V", "V", "V", "V", "V", "V", "V", "V", "V", "B", "B", "B", "B", "B", "B", "B", "B", "B", "B", "B", "B", "B", "B", "B", "B", "V", "V", "V", "V", "V", "V", "V", "V"], "cartesian_positions_angstrom": [[-6.623, 6.157, -15.105], [-8.807, -2.577, -15.095], [-7.342, 3.226, -15.087], [-1.83, 7.818, -15.073], [-3.272, 1.979, -15.062], [-2.542, 4.91, -15.062], [-8.084, 0.331, -15.061], [-3.994, -0.917, -15.055], [-8.661, 6.755, -14.353], [-4.564, 5.48, -14.271], [-9.366, 3.808, -14.258], [-1.211, 1.337, -14.247], [-10.107, 0.934, -14.233], [-3.856, 8.408, -14.253], [-5.287, 2.551, -14.225], [-6.03, -0.329, -14.235], [-8.108, 5.015, -13.964], [-7.415, 7.955, -13.935], [-4.021, 3.755, -13.884], [-9.576, -0.776, -13.884], [-8.833, 2.118, -13.904], [-2.594, 9.608, -13.898], [-3.309, 6.684, -13.882], [-4.757, 0.831, -13.852], [-10.106, 5.625, -13.243], [-7.522, -1.486, -13.16], [-6.044, 4.349, -13.14], [-5.355, 7.252, -13.171], [-1.961, 3.133, -13.06], [-2.664, 0.197, -13.051], [-1.228, 6.054, -13.022], [-6.776, 1.435, -13.033], [-7.682, 6.452, -12.454], [-9.744, -2.3, -12.339], [-8.29, 3.532, -12.316], [-3.635, 5.205, -12.284], [-4.229, 2.228, -12.28], [-9.153, 0.706, -12.261], [-2.865, 8.122, -12.257], [-5.139, -0.694, -12.183], [-10.337, 4.481, -11.117], [-9.666, 6.923, -11.097], [-4.961, 8.617, -11.114], [-5.871, 5.682, -11.083], [-1.961, 1.826, -10.986], [-7.302, -0.231, -10.89], [-6.054, 3.146, -10.876], [-1.796, 4.368, -10.866], [-9.414, 2.432, -10.447], [-3.793, 6.682, -10.401], [-3.974, 0.67, -10.407], [-2.233, 9.642, -10.379], [-7.444, 7.545, -10.386], [-1.901, 3.396, -8.464], [-5.821, 3.335, -8.44], [-7.663, -0.043, -8.436], [-9.572, 3.229, -8.214], [-7.663, 6.782, -8.177], [-3.851, 0.126, -8.138], [-3.833, 6.651, -8.103], [-1.981, 9.938, -8.105], [-3.863, 4.375, -7.519], [-7.671, 4.47, -7.534], [-9.581, 1.023, -7.472], [-5.846, 1.149, -7.475], [-7.718, -2.193, -7.462], [-1.918, 1.213, -7.439], [-1.875, 7.706, -7.416], [-5.733, 7.853, -7.415], [-7.693, -2.221, -5.104], [-9.616, 1.11, -5.104], [-5.77, 7.773, -5.104], [-5.77, 1.11, -5.104], [-7.693, 4.442, -5.104], [-1.923, 7.773, -5.104], [-1.923, 1.11, -5.104], [-3.846, 4.442, -5.104], [-5.77, -1.11, -4.318], [-7.693, 2.221, -4.318], [-3.846, 8.883, -4.318], [-3.846, 2.221, -4.318], [-5.77, 5.552, -4.318], [-9.616, 5.552, -4.318], [-9.616, -1.11, -4.318], [-1.923, 5.552, -4.318], [-5.77, -1.11, -1.963], [-7.693, 2.221, -1.963], [-3.846, 8.883, -1.963], [-3.846, 2.221, -1.963], [-5.77, 5.552, -1.963], [-9.616, 5.552, -1.963], [-9.616, -1.11, -1.963], [-1.923, 5.552, -1.963], [-3.846, 0.0, -1.178], [-5.77, 3.331, -1.178], [-1.923, 9.993, -1.178], [-1.923, 3.331, -1.178], [-3.846, 6.662, -1.178], [-7.693, 6.662, -1.178], [-7.693, 0.0, -1.178], [-9.616, 3.331, -1.178], [-3.846, 0.0, 1.178], [-5.77, 3.331, 1.178], [-1.923, 9.993, 1.178], [-1.923, 3.331, 1.178], [-3.846, 6.662, 1.178], [-7.693, 6.662, 1.178], [-7.693, 0.0, 1.178], [-9.616, 3.331, 1.178], [-1.923, 1.11, 1.963], [-3.846, 4.442, 1.963], [-7.693, -2.221, 1.963], [-9.616, 1.11, 1.963], [-1.923, 7.773, 1.963], [-5.77, 7.773, 1.963], [-5.77, 1.11, 1.963], [-7.693, 4.442, 1.963], [-1.923, 1.11, 4.318], [-3.846, 4.442, 4.318], [-7.693, -2.221, 4.318], [-9.616, 1.11, 4.318], [-1.923, 7.773, 4.318], [-5.77, 7.773, 4.318], [-5.77, 1.11, 4.318], [-7.693, 4.442, 4.318], [-9.616, -1.11, 5.104], [-1.923, 5.552, 5.104], [-5.77, -1.11, 5.104], [-7.693, 2.221, 5.104], [-9.616, 5.552, 5.104], [-3.846, 8.883, 5.104], [-3.846, 2.221, 5.104], [-5.77, 5.552, 5.104], [-3.856, 2.157, 7.403], [-9.69, 5.611, 7.403], [-5.761, -1.079, 7.445], [-7.684, 2.279, 7.448], [-5.838, 5.515, 7.463], [-1.973, 5.497, 7.501], [-9.602, -1.117, 7.495], [-9.651, 3.402, 8.118], [-3.862, 8.876, 7.71], [-7.674, 0.068, 8.184], [-7.778, 6.693, 8.212], [-5.71, 3.288, 8.268], [-3.935, 6.546, 8.301], [-1.961, 3.212, 8.277], [-3.916, 0.004, 8.45], [-9.572, -3.283, 8.447], [-9.373, 3.992, 10.344], [-7.168, 0.271, 10.464], [-8.292, 7.024, 10.483], [-3.742, 8.841, 10.46], [-4.885, 3.039, 10.51], [-2.371, 2.418, 10.519], [-4.148, 5.703, 10.546], [-1.908, 4.864, 10.763], [-4.115, 0.677, 10.875], [-11.261, 6.643, 10.936], [-7.266, 4.9, 11.068], [-2.272, 7.182, 11.154], [-9.121, -0.868, 11.162], [-6.396, 8.21, 11.122], [-8.045, 2.346, 11.222], [-9.41, 5.694, 12.28], [-6.788, -1.316, 12.279], [-1.935, 0.465, 12.3], [-6.005, 1.62, 12.294], [-4.525, 7.446, 12.362], [-10.116, 2.827, 12.39], [-5.311, 4.562, 12.374], [-1.256, 3.354, 12.462], [-6.939, 6.609, 13.082], [-3.566, 2.501, 13.081], [-2.865, 5.446, 13.166], [-8.385, 0.759, 13.152], [-4.273, -0.428, 13.128], [-9.083, -2.129, 13.218], [-2.112, 8.377, 13.227], [-7.621, 3.691, 13.246], [-8.944, 7.194, 13.908], [-6.293, 0.126, 13.905], [-4.148, 8.918, 13.94], [-9.659, 4.29, 13.961], [-5.571, 3.048, 13.947], [-1.493, 1.816, 13.975], [-4.873, 5.991, 13.961], [-10.376, 1.398, 14.015], [-5.757, -1.59, 14.265], [-5.034, 1.343, 14.283], [-8.409, 5.499, 14.294], [-4.307, 4.259, 14.296], [-0.98, 0.122, 14.319], [-3.595, 7.196, 14.331], [-9.122, 2.574, 14.349], [-9.849, -0.326, 14.361], [-7.773, -0.998, 15.111], [-5.626, 7.761, 15.114], [-10.428, 6.094, 15.126], [-7.054, 1.91, 15.121], [-6.342, 4.842, 15.125], [-2.991, 0.689, 15.122], [-2.272, 3.6, 15.14], [-1.536, 6.519, 15.142], [-0.503, 1.528, 15.984], [-5.303, -0.151, 15.941], [-3.146, 8.616, 15.97], [-7.948, 6.936, 15.945], [-3.862, 5.692, 15.963], [-9.386, 1.105, 15.995], [-8.673, 4.03, 15.981], [-4.581, 2.773, 15.952], [-8.046, -2.471, 16.784], [-3.245, -0.804, 16.78], [-10.694, 4.614, 16.795], [-5.888, 6.277, 16.78], [-1.798, 5.028, 16.794], [-7.323, 0.436, 16.781], [-6.606, 3.356, 16.781], [-2.523, 2.11, 16.79], [-6.781, -1.278, 17.134], [-1.986, 0.396, 17.142], [-9.428, 5.81, 17.143], [-4.626, 7.476, 17.135], [-10.152, 2.896, 17.149], [-6.062, 1.638, 17.133], [-5.344, 4.558, 17.136], [-1.262, 3.311, 17.147], [-6.648, 8.058, 17.955], [-11.456, 6.395, 17.966], [-7.368, 5.148, 17.956], [-2.561, 6.811, 17.963], [-8.086, 2.227, 17.956], [-4.006, 0.977, 17.953], [-3.285, 3.901, 17.956], [-8.81, -0.687, 17.961], [-1.517, 1.826, 18.794], [-6.325, 0.154, 18.79], [-4.161, 8.899, 18.79], [-8.972, 7.236, 18.791], [-4.885, 5.992, 18.793], [-10.415, 1.413, 18.802], [-9.696, 4.327, 18.798], [-5.607, 3.077, 18.787], [-9.068, -2.174, 19.621], [-4.263, -0.513, 19.606], [-2.101, 8.239, 19.621], [-6.913, 6.576, 19.615], [-2.821, 5.332, 19.614], [-8.352, 0.746, 19.612], [-7.638, 3.667, 19.606], [-3.544, 2.414, 19.596], [-7.808, -0.972, 19.967], [-3.0, 0.69, 19.953], [-10.454, 6.106, 19.978], [-5.646, 7.77, 19.963], [-1.561, 6.527, 19.975], [-7.091, 1.945, 19.962], [-6.373, 4.867, 19.963], [-2.28, 3.618, 19.958], [-5.747, -1.637, 20.8], [-0.936, 0.02, 20.792], [-8.394, 5.453, 20.796], [-3.579, 7.106, 20.808], [-9.112, 2.53, 20.793], [-5.023, 1.263, 20.748], [-4.303, 4.212, 20.763], [-9.826, -0.386, 20.787]]}}, {"contact_face": "(111)", "contact_strains_percent": [3.6, -1.2], "area_angstrom2": 89.7, "formula": "B64Si103V70", "electron_barrier_eV": 0.46, "hole_barrier_eV": 0.66, "interface_energy_J_per_m2": 2.12, "rough_electron_barriers_at_the_semiconductors_upper_and_lower_faces_from_the_field_in_its_middle_eV": [0.51, 0.4], "k_mesh": [4, 2, 1], "largest_force_eV_per_angstrom": 0.052, "relaxation_settled": true, "thickest_mixed_layer_angstrom": 0.0, "contact_atoms": 134, "contact_atoms_over_3.6_angstrom_from_the_semiconductors": 84, "structure_from_the_learned_potential": {"lattice_angstrom": [[0.0, 6.662, 0.0], [-13.463, -3.331, 0.0], [6.529, 2.849, 36.624]], "species": ["B", "B", "B", "B", "B", "V", "V", "V", "V", "V", "V", "V", "V", "V", "V", "B", "B", "B", "B", "B", "B", "B", "B", "B", "B", "V", "V", "V", "V", "V", "V", "V", "V", "V", "V", "B", "Si", "Si", "Si", "Si", "Si", "Si", "Si", "Si", "Si", "Si", "Si", "Si", "Si", "Si", "Si", "Si", "Si", "Si", "Si", "Si", "Si", "Si", "Si", "Si", "Si", "Si", "Si", "Si", "Si", "Si", "Si", "Si", "Si", "Si", "Si", "Si", "Si", "Si", "Si", "Si", "Si", "Si", "Si", "Si", "Si", "Si", "Si", "Si", "Si", "Si", "Si", "Si", "Si", "Si", "Si", "Si", "Si", "Si", "Si", "Si", "Si", "Si", "Si", "Si", "Si", "Si", "Si", "Si", "Si", "Si", "Si", "Si", "Si", "Si", "Si", "Si", "Si", "Si", "Si", "Si", "Si", "Si", "Si", "Si", "Si", "Si", "Si", "Si", "Si", "Si", "Si", "Si", "Si", "Si", "Si", "Si", "Si", "Si", "Si", "Si", "Si", "Si", "Si", "B", "B", "B", "V", "V", "V", "V", "V", "V", "V", "V", "V", "V", "B", "B", "B", "B", "B", "B", "B", "B", "B", "B", "V", "V", "V", "V", "V", "V", "V", "V", "V", "V", "B", "B", "B", "B", "B", "B", "B", "B", "B", "B", "V", "V", "V", "V", "V", "V", "V", "V", "V", "V", "B", "B", "B", "B", "B", "B", "B", "B", "B", "B", "V", "V", "V", "V", "V", "V", "V", "V", "V", "V", "B", "B", "B", "B", "B", "B", "B", "B", "B", "B", "V", "V", "V", "V", "V", "V", "V", "V", "V", "V", "B", "B", "B", "B", "B"], "cartesian_positions_angstrom": [[-10.936, 0.874, -14.708], [-0.177, 0.875, -14.671], [-2.867, 4.208, -14.666], [-5.56, 0.878, -14.639], [-8.252, 4.201, -14.624], [-12.827, 2.151, -14.515], [-2.056, 2.144, -14.501], [-4.752, -1.188, -14.473], [-7.44, 2.143, -14.455], [-10.128, -1.201, -14.47], [-12.788, -0.456, -14.103], [-4.714, 2.879, -14.045], [-2.023, -0.459, -14.057], [-7.42, -0.466, -14.028], [-10.113, 2.868, -14.032], [-1.201, 4.164, -13.939], [-3.898, 0.831, -13.894], [-11.973, -2.51, -13.9], [-9.272, 0.808, -13.888], [-6.588, 4.167, -13.86], [-1.067, 2.92, -12.724], [-3.792, -0.42, -12.687], [-11.929, 2.898, -12.676], [-6.466, 2.912, -12.651], [-9.226, -0.422, -12.616], [-11.108, 0.765, -12.581], [-2.925, 4.18, -12.45], [-0.263, 0.879, -12.448], [-5.661, 0.838, -12.39], [-8.295, 4.18, -12.341], [-2.864, 1.568, -12.109], [-0.196, 4.853, -12.099], [-5.6, 4.936, -12.046], [-8.27, 1.541, -12.047], [-11.104, -1.725, -11.99], [-12.943, -0.487, -11.858], [-10.243, 2.752, -11.456], [-4.649, 2.867, -11.414], [-1.966, -0.478, -11.39], [-7.346, -0.438, -10.913], [-1.403, 2.951, -10.681], [-4.163, -0.242, -10.598], [-9.746, 0.189, -10.623], [-6.83, 3.009, -10.553], [-12.624, 3.163, -10.474], [-12.14, 0.719, -10.348], [-9.39, -2.099, -10.174], [-7.623, -0.106, -8.417], [-1.852, 3.297, -8.325], [-5.877, 3.23, -8.306], [-3.869, -0.054, -8.256], [-13.403, -3.29, -8.233], [-9.587, 3.432, -8.152], [-11.593, 0.104, -8.148], [-9.539, 1.112, -7.558], [-3.864, 4.357, -7.565], [-1.917, 1.095, -7.504], [-5.797, 1.037, -7.474], [-11.541, -2.155, -7.422], [-0.047, 4.508, -7.407], [-7.65, 4.454, -7.389], [-7.693, 4.442, -5.104], [-3.846, 4.442, -5.104], [-5.77, 1.11, -5.104], [0.0, 4.442, -5.104], [-1.923, 1.11, -5.104], [-9.616, 1.11, -5.104], [-11.539, -2.221, -5.104], [-5.77, -1.11, -4.318], [-1.923, 5.552, -4.318], [-3.846, 2.221, -4.318], [-11.539, 2.221, -4.318], [0.0, 2.221, -4.318], [-7.693, 2.221, -4.318], [-9.616, -1.11, -4.318], [-5.77, -1.11, -1.963], [-1.923, 5.552, -1.963], [-3.846, 2.221, -1.963], [-11.539, 2.221, -1.963], [0.0, 2.221, -1.963], [-7.693, 2.221, -1.963], [-9.616, -1.11, -1.963], [-3.846, 0.0, -1.178], [0.0, 6.662, -1.178], [-1.923, 3.331, -1.178], [-9.616, 3.331, -1.178], [-11.539, 0.0, -1.178], [-5.77, 3.331, -1.178], [-7.693, 0.0, -1.178], [-3.846, 0.0, 1.178], [0.0, 6.662, 1.178], [-1.923, 3.331, 1.178], [-9.616, 3.331, 1.178], [-11.539, 0.0, 1.178], [-5.77, 3.331, 1.178], [-7.693, 0.0, 1.178], [-1.923, 1.11, 1.963], [-11.539, -2.221, 1.963], [0.0, 4.442, 1.963], [-7.693, 4.442, 1.963], [-9.616, 1.11, 1.963], [-3.846, 4.442, 1.963], [-5.77, 1.11, 1.963], [-1.923, 1.11, 4.318], [-11.539, -2.221, 4.318], [0.0, 4.442, 4.318], [-7.693, 4.442, 4.318], [-9.616, 1.11, 4.318], [-3.846, 4.442, 4.318], [-5.77, 1.11, 4.318], [0.0, 2.221, 5.104], [-9.616, -1.11, 5.104], [-11.539, 2.221, 5.104], [-5.77, -1.11, 5.104], [-7.693, 2.221, 5.104], [-1.923, 5.552, 5.104], [-3.846, 2.221, 5.104], [-9.618, -1.182, 7.392], [-13.458, -1.157, 7.427], [-11.626, 2.216, 7.442], [-7.739, 2.207, 7.486], [-1.886, 5.602, 7.488], [-3.779, 2.27, 7.512], [-5.806, -1.06, 7.532], [-11.521, -0.054, 8.079], [-5.774, 3.341, 8.201], [-9.723, 3.281, 8.214], [-3.821, 0.036, 8.267], [-1.786, 3.393, 8.295], [-7.819, -0.002, 8.298], [-13.465, -3.293, 8.406], [-11.288, -0.827, 10.234], [-10.743, 3.356, 10.386], [-5.712, 3.369, 10.548], [-0.92, 3.619, 10.558], [-8.558, 0.156, 10.594], [-3.429, 0.223, 10.606], [-13.342, -3.091, 10.904], [-7.939, 3.563, 11.307], [-10.514, 0.258, 11.78], [-5.147, 0.208, 11.805], [-2.532, 3.572, 11.837], [-12.388, 1.476, 11.858], [-1.741, 1.561, 11.976], [-6.963, 1.479, 11.994], [-9.742, -1.743, 11.992], [-4.33, 4.87, 12.019], [-1.681, 5.583, 12.278], [-4.301, 2.23, 12.326], [-12.473, -1.032, 12.32], [-9.697, 2.22, 12.322], [-6.959, -1.053, 12.336], [-11.548, 3.522, 12.486], [-6.137, 3.526, 12.605], [-0.858, 3.53, 12.609], [-8.875, 0.188, 12.617], [-3.52, 0.18, 12.641], [-11.478, 2.282, 13.742], [-0.698, 2.26, 13.798], [-6.056, 2.271, 13.817], [-8.744, -1.065, 13.817], [-3.37, 5.6, 13.842], [-13.326, -3.107, 13.918], [-7.932, 3.549, 13.943], [-10.656, 0.216, 13.973], [-5.251, 0.214, 14.011], [-2.57, 3.55, 14.017], [-13.3, 0.963, 14.363], [-10.616, -2.382, 14.36], [-7.902, 0.957, 14.388], [-5.203, 4.283, 14.4], [-2.519, 0.957, 14.398], [-1.708, 5.555, 14.552], [-9.801, 2.222, 14.54], [-12.496, -1.111, 14.549], [-7.092, -1.116, 14.564], [-4.401, 2.216, 14.574], [-9.698, 0.978, 15.828], [-7.001, 4.301, 15.835], [-4.299, 0.978, 15.859], [-1.602, 4.314, 15.846], [-12.394, -2.363, 15.816], [-6.185, 2.241, 16.022], [-3.485, 5.574, 16.035], [-0.795, 2.242, 16.015], [-11.576, 2.243, 15.991], [-8.88, -1.094, 16.012], [-11.543, -0.354, 16.424], [-8.851, 2.98, 16.419], [-6.154, -0.352, 16.437], [-3.455, 2.981, 16.444], [-0.764, 6.314, 16.429], [-8.039, 0.915, 16.603], [-5.339, 4.245, 16.615], [-2.64, 0.916, 16.62], [-13.414, 0.918, 16.603], [-10.732, -2.417, 16.592], [-7.937, -0.328, 17.875], [-5.236, 3.003, 17.882], [-2.538, -0.327, 17.894], [-13.315, -0.327, 17.883], [-10.632, 3.002, 17.868], [-4.421, 0.939, 18.064], [-1.726, 4.272, 18.064], [-12.504, -2.392, 18.051], [-9.817, 0.94, 18.046], [-7.12, 4.27, 18.049], [-9.786, -1.656, 18.467], [-7.09, 1.676, 18.465], [-4.389, 5.008, 18.476], [-1.696, 1.675, 18.486], [-12.473, 1.676, 18.478], [-6.275, -0.387, 18.644], [-3.575, 2.942, 18.656], [-0.884, 6.275, 18.658], [-11.662, -0.388, 18.648], [-8.974, 2.943, 18.636], [-6.172, 5.032, 19.907], [-3.473, 1.697, 19.931], [-0.784, 5.031, 19.936], [-11.56, -1.631, 19.922], [-8.87, 1.7, 19.908], [-2.66, -0.365, 20.115], [-13.437, -0.365, 20.113], [-10.75, 2.966, 20.094], [-8.057, -0.364, 20.088], [-5.361, 2.965, 20.082], [-8.024, 3.71, 20.494], [-5.326, 0.374, 20.511], [-2.626, 3.701, 20.523], [-13.407, -2.956, 20.537], [-10.717, 0.376, 20.517], [-4.506, 4.977, 20.68], [-1.816, 1.637, 20.715], [-12.593, 1.641, 20.705], [-9.903, -1.688, 20.688], [-7.211, 1.636, 20.671]]}, "structure_relaxed_in_r2scan": {"lattice_angstrom": [[0.0, 6.662, 0.0], [-13.463, -3.331, 0.0], [6.548, 2.897, 36.61]], "species": ["B", "B", "B", "B", "B", "V", "V", "V", "V", "V", "V", "V", "V", "V", "V", "B", "B", "B", "B", "B", "B", "B", "B", "B", "B", "V", "V", "V", "V", "V", "V", "V", "V", "V", "V", "B", "Si", "Si", "Si", "Si", "Si", "Si", "Si", "Si", "Si", "Si", "Si", "Si", "Si", "Si", "Si", "Si", "Si", "Si", "Si", "Si", "Si", "Si", "Si", "Si", "Si", "Si", "Si", "Si", "Si", "Si", "Si", "Si", "Si", "Si", "Si", "Si", "Si", "Si", "Si", "Si", "Si", "Si", "Si", "Si", "Si", "Si", "Si", "Si", "Si", "Si", "Si", "Si", "Si", "Si", "Si", "Si", "Si", "Si", "Si", "Si", "Si", "Si", "Si", "Si", "Si", "Si", "Si", "Si", "Si", "Si", "Si", "Si", "Si", "Si", "Si", "Si", "Si", "Si", "Si", "Si", "Si", "Si", "Si", "Si", "Si", "Si", "Si", "Si", "Si", "Si", "Si", "Si", "Si", "Si", "Si", "Si", "Si", "Si", "Si", "Si", "Si", "Si", "Si", "B", "B", "B", "V", "V", "V", "V", "V", "V", "V", "V", "V", "V", "B", "B", "B", "B", "B", "B", "B", "B", "B", "B", "V", "V", "V", "V", "V", "V", "V", "V", "V", "V", "B", "B", "B", "B", "B", "B", "B", "B", "B", "B", "V", "V", "V", "V", "V", "V", "V", "V", "V", "V", "B", "B", "B", "B", "B", "B", "B", "B", "B", "B", "V", "V", "V", "V", "V", "V", "V", "V", "V", "V", "B", "B", "B", "B", "B", "B", "B", "B", "B", "B", "V", "V", "V", "V", "V", "V", "V", "V", "V", "V", "B", "B", "B", "B", "B"], "cartesian_positions_angstrom": [[-10.94, 0.853, -14.712], [-0.184, 0.848, -14.671], [-2.883, 4.184, -14.67], [-5.575, 0.86, -14.64], [-8.267, 4.19, -14.624], [-12.841, 2.113, -14.512], [-2.07, 2.11, -14.497], [-4.773, -1.214, -14.471], [-7.46, 2.122, -14.45], [-10.146, -1.233, -14.456], [-12.805, -0.472, -14.128], [-4.736, 2.871, -14.055], [-2.04, -0.477, -14.071], [-7.434, -0.467, -14.032], [-10.114, 2.855, -14.071], [-1.225, 4.133, -13.956], [-3.914, 0.812, -13.914], [-11.984, -2.539, -13.911], [-9.292, 0.792, -13.887], [-6.605, 4.156, -13.878], [-1.079, 2.9, -12.718], [-3.815, -0.422, -12.686], [-11.931, 2.868, -12.673], [-6.49, 2.911, -12.655], [-9.256, -0.434, -12.601], [-11.143, 0.749, -12.576], [-2.944, 4.173, -12.457], [-0.268, 0.848, -12.463], [-5.674, 0.838, -12.398], [-8.298, 4.181, -12.343], [-2.866, 1.57, -12.146], [-0.202, 4.842, -12.154], [-5.612, 4.94, -12.083], [-8.282, 1.542, -12.066], [-11.125, -1.754, -12.029], [-12.942, -0.512, -11.893], [-10.223, 2.746, -11.446], [-4.666, 2.868, -11.434], [-1.984, -0.483, -11.415], [-7.36, -0.441, -10.898], [-1.437, 3.024, -10.686], [-4.151, -0.204, -10.606], [-9.801, 0.261, -10.602], [-6.818, 3.019, -10.56], [-12.632, 3.132, -10.499], [-12.21, 0.638, -10.362], [-9.388, -2.027, -10.174], [-7.616, -0.095, -8.426], [-1.854, 3.31, -8.314], [-5.91, 3.246, -8.296], [-3.875, -0.036, -8.262], [-13.405, -3.287, -8.256], [-9.594, 3.435, -8.171], [-11.587, 0.085, -8.166], [-9.54, 1.118, -7.573], [-3.884, 4.369, -7.576], [-1.916, 1.097, -7.505], [-5.798, 1.05, -7.462], [-11.542, -2.167, -7.42], [-0.033, 4.509, -7.405], [-7.677, 4.469, -7.381], [-7.693, 4.442, -5.104], [-3.846, 4.442, -5.104], [-5.77, 1.11, -5.104], [0.0, 4.442, -5.104], [-1.923, 1.11, -5.104], [-9.616, 1.11, -5.104], [-11.539, -2.221, -5.104], [-5.77, -1.11, -4.318], [-1.923, 5.552, -4.318], [-3.846, 2.221, -4.318], [-11.539, 2.221, -4.318], [0.0, 2.221, -4.318], [-7.693, 2.221, -4.318], [-9.616, -1.11, -4.318], [-5.77, -1.11, -1.963], [-1.923, 5.552, -1.963], [-3.846, 2.221, -1.963], [-11.539, 2.221, -1.963], [0.0, 2.221, -1.963], [-7.693, 2.221, -1.963], [-9.616, -1.11, -1.963], [-3.846, 0.0, -1.178], [0.0, 6.662, -1.178], [-1.923, 3.331, -1.178], [-9.616, 3.331, -1.178], [-11.539, 0.0, -1.178], [-5.77, 3.331, -1.178], [-7.693, 0.0, -1.178], [-3.846, 0.0, 1.178], [0.0, 6.662, 1.178], [-1.923, 3.331, 1.178], [-9.616, 3.331, 1.178], [-11.539, 0.0, 1.178], [-5.77, 3.331, 1.178], [-7.693, 0.0, 1.178], [-1.923, 1.11, 1.963], [-11.539, -2.221, 1.963], [0.0, 4.442, 1.963], [-7.693, 4.442, 1.963], [-9.616, 1.11, 1.963], [-3.846, 4.442, 1.963], [-5.77, 1.11, 1.963], [-1.923, 1.11, 4.318], [-11.539, -2.221, 4.318], [0.0, 4.442, 4.318], [-7.693, 4.442, 4.318], [-9.616, 1.11, 4.318], [-3.846, 4.442, 4.318], [-5.77, 1.11, 4.318], [0.0, 2.221, 5.104], [-9.616, -1.11, 5.104], [-11.539, 2.221, 5.104], [-5.77, -1.11, 5.104], [-7.693, 2.221, 5.104], [-1.923, 5.552, 5.104], [-3.846, 2.221, 5.104], [-9.626, -1.192, 7.387], [-13.452, -1.162, 7.426], [-11.635, 2.213, 7.437], [-7.744, 2.207, 7.486], [-1.893, 5.583, 7.487], [-3.775, 2.254, 7.518], [-5.8, -1.076, 7.538], [-11.512, -0.057, 8.093], [-5.774, 3.325, 8.204], [-9.73, 3.263, 8.22], [-3.821, 0.021, 8.284], [-1.78, 3.372, 8.319], [-7.82, -0.013, 8.274], [-13.482, -3.296, 8.399], [-11.239, -0.855, 10.243], [-10.778, 3.327, 10.395], [-5.701, 3.341, 10.543], [-0.866, 3.635, 10.562], [-8.488, 0.037, 10.597], [-3.407, 0.184, 10.608], [-13.364, -3.095, 10.869], [-7.92, 3.55, 11.31], [-10.508, 0.244, 11.809], [-5.139, 0.188, 11.803], [-2.512, 3.554, 11.828], [-12.356, 1.487, 11.862], [-1.728, 1.538, 12.01], [-6.955, 1.465, 12.009], [-9.748, -1.767, 12.036], [-4.321, 4.855, 12.033], [-1.685, 5.572, 12.289], [-4.292, 2.215, 12.314], [-12.464, -1.038, 12.311], [-9.7, 2.233, 12.338], [-6.926, -1.053, 12.336], [-11.533, 3.536, 12.514], [-6.118, 3.516, 12.599], [-0.852, 3.521, 12.594], [-8.871, 0.185, 12.602], [-3.517, 0.168, 12.632], [-11.46, 2.286, 13.754], [-0.684, 2.258, 13.804], [-6.046, 2.266, 13.825], [-8.726, -1.06, 13.823], [-3.359, 5.601, 13.854], [-13.315, -3.119, 13.938], [-7.914, 3.547, 13.939], [-10.635, 0.209, 13.992], [-5.24, 0.208, 14.015], [-2.558, 3.546, 14.019], [-13.29, 0.974, 14.345], [-10.603, -2.363, 14.361], [-7.889, 0.963, 14.377], [-5.186, 4.286, 14.39], [-2.511, 0.959, 14.378], [-1.703, 5.554, 14.55], [-9.789, 2.225, 14.54], [-12.488, -1.108, 14.545], [-7.083, -1.112, 14.562], [-4.392, 2.215, 14.568], [-9.679, 0.989, 15.827], [-6.984, 4.309, 15.827], [-4.286, 0.984, 15.851], [-1.587, 4.322, 15.838], [-12.378, -2.35, 15.815], [-6.174, 2.242, 16.021], [-3.476, 5.573, 16.039], [-0.785, 2.244, 16.016], [-11.564, 2.242, 15.997], [-8.871, -1.095, 16.015], [-11.534, -0.333, 16.415], [-8.836, 2.998, 16.405], [-6.141, -0.34, 16.423], [-3.44, 2.997, 16.429], [-0.75, 6.333, 16.412], [-8.032, 0.921, 16.594], [-5.332, 4.251, 16.606], [-2.631, 0.926, 16.609], [-13.409, 0.927, 16.594], [-10.726, -2.409, 16.591], [-7.925, -0.315, 17.868], [-5.224, 3.016, 17.874], [-2.524, -0.31, 17.884], [-13.304, -0.312, 17.876], [-10.618, 3.016, 17.862], [-4.414, 0.946, 18.058], [-1.721, 4.279, 18.057], [-12.499, -2.388, 18.046], [-9.811, 0.942, 18.042], [-7.118, 4.273, 18.043], [-9.776, -1.633, 18.454], [-7.077, 1.693, 18.448], [-4.378, 5.029, 18.461], [-1.686, 1.698, 18.473], [-12.467, 1.7, 18.465], [-6.271, -0.376, 18.629], [-3.57, 2.956, 18.646], [-0.879, 6.29, 18.645], [-11.661, -0.375, 18.638], [-8.97, 2.953, 18.623], [-6.162, 5.048, 19.892], [-3.466, 1.718, 19.921], [-0.775, 5.054, 19.923], [-11.554, -1.611, 19.911], [-8.86, 1.716, 19.897], [-2.659, -0.353, 20.106], [-13.439, -0.354, 20.108], [-10.746, 2.977, 20.087], [-8.053, -0.359, 20.081], [-5.359, 2.973, 20.076], [-8.016, 3.73, 20.468], [-5.318, 0.397, 20.487], [-2.619, 3.728, 20.503], [-13.403, -2.928, 20.516], [-10.713, 0.403, 20.495], [-4.504, 4.993, 20.662], [-1.818, 1.66, 20.704], [-12.592, 1.662, 20.692], [-9.904, -1.671, 20.674], [-7.208, 1.65, 20.653]]}}, {"contact_face": "(021)", "contact_strains_percent": [1.2, -4.0], "area_angstrom2": 102.5, "formula": "B70Si122V86", "electron_barrier_eV": 0.63, "hole_barrier_eV": 0.48, "interface_energy_J_per_m2": 1.96, "k_mesh": [4, 2, 1], "largest_force_eV_per_angstrom": 0.118, "relaxation_settled": true, "thickest_mixed_layer_angstrom": 0.2, "contact_atoms": 156, "contact_atoms_over_3.6_angstrom_from_the_semiconductors": 98, "structure_from_the_learned_potential": {"lattice_angstrom": [[0.0, 6.662, 0.0], [-15.386, 0.0, 0.0], [6.436, -2.226, 36.661]], "species": ["V", "V", "V", "V", "V", "V", "V", "V", "V", "V", "V", "V", "V", "V", "B", "B", "B", "B", "B", "B", "B", "B", "B", "B", "B", "B", "B", "B", "V", "V", "V", "V", "V", "V", "V", "V", "V", "V", "V", "V", "V", "V", "Si", "Si", "Si", "Si", "Si", "Si", "V", "Si", "Si", "Si", "Si", "Si", "Si", "Si", "Si", "Si", "Si", "Si", "Si", "Si", "Si", "Si", "Si", "Si", "Si", "Si", "Si", "Si", "Si", "Si", "Si", "Si", "Si", "Si", "Si", "Si", "Si", "Si", "Si", "Si", "Si", "Si", "Si", "Si", "Si", "Si", "Si", "Si", "Si", "Si", "Si", "Si", "Si", "Si", "Si", "Si", "Si", "Si", "Si", "Si", "Si", "Si", "Si", "Si", "Si", "Si", "Si", "Si", "Si", "Si", "Si", "Si", "Si", "Si", "Si", "Si", "Si", "Si", "Si", "Si", "Si", "Si", "Si", "Si", "Si", "Si", "Si", "Si", "Si", "Si", "Si", "Si", "Si", "Si", "Si", "Si", "Si", "Si", "Si", "Si", "Si", "Si", "Si", "Si", "Si", "Si", "Si", "Si", "Si", "Si", "Si", "Si", "Si", "Si", "Si", "Si", "Si", "Si", "Si", "Si", "V", "Si", "Si", "Si", "V", "V", "V", "V", "V", "V", "V", "V", "V", "V", "V", "V", "V", "V", "B", "B", "B", "B", "B", "B", "B", "B", "B", "B", "B", "B", "B", "B", "V", "V", "V", "V", "V", "V", "V", "V", "V", "V", "V", "V", "V", "V", "B", "B", "B", "B", "B", "B", "B", "B", "B", "B", "B", "B", "B", "B", "V", "V", "V", "V", "V", "V", "V", "V", "V", "V", "V", "V", "V", "V", "B", "B", "B", "B", "B", "B", "B", "B", "B", "B", "B", "B", "B", "B", "V", "V", "V", "V", "V", "V", "V", "V", "V", "V", "V", "V", "V", "V", "B", "B", "B", "B", "B", "B", "B", "B", "B", "B", "B", "B", "B", "B"], "cartesian_positions_angstrom": [[-10.258, 3.108, -14.851], [-12.459, 1.199, -14.886], [-14.661, 5.954, -14.884], [-8.058, 5.007, -14.816], [-1.465, 4.056, -14.864], [-3.663, 2.142, -14.826], [-5.858, 0.242, -14.798], [-15.006, 1.924, -14.662], [-12.808, 3.824, -14.638], [-10.61, 5.722, -14.608], [-1.82, 0.013, -14.614], [-8.409, 0.965, -14.572], [-4.008, 4.767, -14.578], [-6.206, 2.863, -14.557], [-10.48, 1.123, -13.86], [-12.684, 5.88, -13.884], [-1.661, 2.093, -13.861], [-8.281, 3.032, -13.798], [-14.861, 3.991, -13.873], [-6.077, 4.919, -13.774], [-3.868, 0.156, -13.783], [-9.402, 4.304, -13.202], [-11.587, 2.415, -13.243], [-2.735, 3.351, -13.236], [-7.175, 6.213, -13.185], [-13.799, 0.499, -13.251], [-0.567, 5.235, -13.228], [-4.966, 1.43, -13.146], [-13.629, 2.539, -12.607], [-0.439, 0.626, -12.596], [-11.45, 4.457, -12.446], [-4.753, 3.492, -12.439], [-9.249, 6.352, -12.431], [-7.041, 1.602, -12.379], [-2.593, 5.37, -12.394], [-9.625, 2.288, -12.266], [-11.836, 0.425, -12.356], [-2.906, 1.386, -12.236], [-13.942, 5.188, -12.26], [-0.696, 3.233, -12.251], [-7.435, 4.238, -12.179], [-5.171, 6.056, -12.175], [-11.842, 2.508, -10.982], [-5.006, 1.498, -10.974], [-0.609, 5.503, -10.884], [-7.346, 6.356, -10.786], [-9.606, 4.429, -10.856], [-2.731, 3.51, -10.795], [-14.247, 0.903, -10.8], [-10.4, 0.697, -10.407], [-14.281, 3.534, -10.443], [-12.384, 5.752, -10.413], [-6.028, 3.567, -10.368], [-1.238, 1.577, -10.397], [-8.246, 2.537, -10.318], [-3.351, 6.543, -10.346], [-0.023, 6.638, -8.496], [-7.631, 6.66, -8.384], [-9.493, 3.395, -8.35], [-2.001, 3.301, -8.377], [-11.502, 6.625, -8.278], [-13.52, 3.347, -8.237], [-9.552, 1.13, -7.512], [-3.784, -0.02, -8.09], [-5.778, 3.37, -8.087], [-13.484, 1.078, -7.541], [-0.076, 4.452, -7.505], [-1.852, 1.118, -7.458], [-5.762, 1.101, -7.47], [-11.501, 4.404, -7.502], [-7.689, 4.518, -7.406], [-3.819, 4.417, -7.408], [-5.77, 1.11, -5.104], [-7.693, 4.442, -5.104], [-1.923, 1.11, -5.104], [-3.846, 4.442, -5.104], [-13.462, 1.11, -5.104], [0.0, 4.442, -5.104], [-9.616, 1.11, -5.104], [-11.539, 4.442, -5.104], [-3.846, 2.221, -4.318], [-5.77, 5.552, -4.318], [0.0, 2.221, -4.318], [-1.923, 5.552, -4.318], [-11.539, 2.221, -4.318], [-13.462, 5.552, -4.318], [-7.693, 2.221, -4.318], [-9.616, 5.552, -4.318], [-3.846, 2.221, -1.963], [-5.77, 5.552, -1.963], [0.0, 2.221, -1.963], [-1.923, 5.552, -1.963], [-11.539, 2.221, -1.963], [-13.462, 5.552, -1.963], [-7.693, 2.221, -1.963], [-9.616, 5.552, -1.963], [-1.923, 3.331, -1.178], [-3.846, 0.0, -1.178], [-13.462, 3.331, -1.178], [0.0, 6.662, -1.178], [-9.616, 3.331, -1.178], [-11.539, 6.662, -1.178], [-5.77, 3.331, -1.178], [-7.693, 6.662, -1.178], [-1.923, 3.331, 1.178], [-3.846, 6.662, 1.178], [-13.462, 3.331, 1.178], [0.0, 6.662, 1.178], [-9.616, 3.331, 1.178], [-11.539, 6.662, 1.178], [-5.77, 3.331, 1.178], [-7.693, 6.662, 1.178], [0.0, 4.442, 1.963], [-1.923, 1.11, 1.963], [-11.539, 4.442, 1.963], [-13.462, 1.11, 1.963], [-7.693, 4.442, 1.963], [-9.616, 1.11, 1.963], [-3.846, 4.442, 1.963], [-5.77, 1.11, 1.963], [0.0, 4.442, 4.318], [-1.923, 1.11, 4.318], [-11.539, 4.442, 4.318], [-13.462, 1.11, 4.318], [-7.693, 4.442, 4.318], [-9.616, 1.11, 4.318], [-3.846, 4.442, 4.318], [-5.77, 1.11, 4.318], [-13.462, 5.552, 5.104], [0.0, 2.221, 5.104], [-9.616, 5.552, 5.104], [-11.539, 2.221, 5.104], [-5.77, 5.552, 5.104], [-7.693, 2.221, 5.104], [-1.923, 5.552, 5.104], [-3.846, 2.221, 5.104], [-13.487, 5.559, 7.387], [-9.631, 5.483, 7.418], [-0.057, 2.193, 7.433], [-5.81, 5.637, 7.471], [-3.82, 2.291, 7.517], [-11.594, 2.197, 7.507], [-1.857, 5.556, 7.494], [-13.555, 3.355, 8.121], [-3.791, 0.037, 8.203], [-7.764, 2.205, 7.596], [-5.792, 3.431, 8.255], [-11.548, 6.578, 8.183], [-15.306, 0.01, 8.342], [-9.729, 3.327, 8.378], [-1.874, 3.33, 8.44], [-7.813, 6.585, 8.401], [-14.04, 3.705, 10.36], [-3.016, 6.605, 10.398], [-5.202, 4.421, 10.399], [-1.124, 1.823, 10.404], [-9.58, 0.871, 10.347], [-11.619, 5.813, 10.382], [-7.138, 2.781, 10.388], [-10.148, 3.767, 10.733], [-14.807, 6.578, 10.753], [-7.873, 5.847, 10.782], [-1.263, 4.384, 10.817], [-12.462, 1.914, 10.989], [-3.503, 2.851, 11.032], [-5.797, 0.927, 10.987], [-14.642, 2.135, 12.198], [-12.33, 4.092, 12.183], [-3.543, 5.007, 12.261], [-10.061, 5.945, 12.214], [-1.383, 0.205, 12.273], [-5.711, 3.073, 12.356], [-7.963, 1.248, 12.267], [-12.749, 6.667, 12.419], [-8.288, 3.863, 12.402], [-10.484, 1.946, 12.444], [-6.082, 5.691, 12.464], [-14.895, 4.777, 12.495], [-3.905, 0.953, 12.526], [-1.693, 2.847, 12.626], [-12.563, 2.068, 13.161], [-1.55, 4.898, 13.214], [-5.958, 1.088, 13.23], [-3.735, 3.007, 13.263], [-14.753, 0.155, 13.256], [-10.342, 3.977, 13.223], [-8.118, 5.888, 13.239], [-13.65, 3.331, 13.806], [-11.441, 5.254, 13.797], [-2.655, 6.172, 13.871], [-4.839, 4.291, 13.875], [-0.457, 1.405, 13.868], [-7.061, 2.387, 13.861], [-9.246, 0.488, 13.83], [-11.316, 0.646, 14.574], [-13.503, 5.392, 14.596], [-9.117, 2.557, 14.596], [-4.715, 6.348, 14.629], [-6.913, 4.448, 14.614], [-0.309, 3.483, 14.638], [-2.513, 1.572, 14.65], [-11.663, 3.267, 14.819], [-13.853, 1.36, 14.84], [-0.665, 6.105, 14.869], [-2.862, 4.209, 14.885], [-5.068, 2.304, 14.878], [-9.459, 5.17, 14.84], [-7.263, 0.407, 14.86], [-4.917, 4.36, 15.653], [-13.703, 3.409, 15.626], [-2.715, 6.256, 15.659], [-7.124, 2.462, 15.638], [-11.514, 5.32, 15.611], [-0.512, 1.496, 15.66], [-9.325, 0.565, 15.62], [-6.029, 5.643, 16.242], [-14.812, 4.689, 16.243], [-3.826, 0.878, 16.255], [-8.233, 3.744, 16.228], [-12.624, 6.597, 16.221], [-1.624, 2.781, 16.261], [-10.436, 1.841, 16.218], [-3.675, 2.933, 17.034], [-12.48, 1.983, 17.012], [-1.476, 4.834, 17.039], [-5.881, 1.032, 17.022], [-10.286, 3.889, 17.005], [-14.668, 6.738, 17.03], [-8.085, 5.794, 17.008], [-8.44, 1.758, 17.236], [-1.828, 0.797, 17.271], [-6.236, 3.658, 17.248], [-10.636, 6.516, 17.232], [-15.014, 2.704, 17.262], [-4.031, 5.558, 17.263], [-12.824, 4.61, 17.242], [-6.087, 5.71, 18.028], [-14.869, 4.754, 18.047], [-3.882, 0.949, 18.042], [-8.293, 3.808, 18.019], [-12.681, 6.66, 18.031], [-1.679, 2.85, 18.052], [-10.491, 1.904, 18.019], [-7.201, 0.332, 18.62], [-0.594, 6.037, 18.657], [-4.994, 2.234, 18.634], [-9.407, 5.091, 18.618], [-13.792, 1.279, 18.648], [-2.79, 4.135, 18.651], [-11.602, 3.186, 18.631], [-4.846, 4.287, 19.414], [-13.646, 3.329, 19.437], [-2.643, 6.188, 19.434], [-7.052, 2.385, 19.397], [-11.458, 5.234, 19.415], [-0.45, 1.428, 19.445], [-9.257, 0.479, 19.394], [-9.609, 3.105, 19.63], [-2.998, 2.152, 19.66], [-7.41, 5.009, 19.626], [-11.802, 1.202, 19.644], [-0.799, 4.054, 19.672], [-5.202, 0.25, 19.638], [-13.992, 5.956, 19.665], [-7.256, 0.402, 20.4], [-0.652, 6.104, 20.462], [-5.054, 2.302, 20.42], [-9.463, 5.154, 20.406], [-13.847, 1.343, 20.458], [-2.85, 4.202, 20.445], [-11.656, 3.25, 20.435], [-8.368, 1.682, 20.998], [-1.761, 0.724, 21.062], [-6.169, 3.583, 21.004], [-10.572, 6.438, 21.011], [-14.953, 2.624, 21.071], [-3.961, 5.486, 21.027], [-12.764, 4.528, 21.058]]}, "structure_relaxed_in_r2scan": {"lattice_angstrom": [[0.0, 6.662, 0.0], [-15.386, 0.0, 0.0], [6.439, -2.197, 36.707]], "species": ["V", "V", "V", "V", "V", "V", "V", "V", "V", "V", "V", "V", "V", "V", "B", "B", "B", "B", "B", "B", "B", "B", "B", "B", "B", "B", "B", "B", "V", "V", "V", "V", "V", "V", "V", "V", "V", "V", "V", "V", "V", "V", "Si", "Si", "Si", "Si", "Si", "Si", "V", "Si", "Si", "Si", "Si", "Si", "Si", "Si", "Si", "Si", "Si", "Si", "Si", "Si", "Si", "Si", "Si", "Si", "Si", "Si", "Si", "Si", "Si", "Si", "Si", "Si", "Si", "Si", "Si", "Si", "Si", "Si", "Si", "Si", "Si", "Si", "Si", "Si", "Si", "Si", "Si", "Si", "Si", "Si", "Si", "Si", "Si", "Si", "Si", "Si", "Si", "Si", "Si", "Si", "Si", "Si", "Si", "Si", "Si", "Si", "Si", "Si", "Si", "Si", "Si", "Si", "Si", "Si", "Si", "Si", "Si", "Si", "Si", "Si", "Si", "Si", "Si", "Si", "Si", "Si", "Si", "Si", "Si", "Si", "Si", "Si", "Si", "Si", "Si", "Si", "Si", "Si", "Si", "Si", "Si", "Si", "Si", "Si", "Si", "Si", "Si", "Si", "Si", "Si", "Si", "Si", "Si", "Si", "Si", "Si", "Si", "Si", "Si", "Si", "V", "Si", "Si", "Si", "V", "V", "V", "V", "V", "V", "V", "V", "V", "V", "V", "V", "V", "V", "B", "B", "B", "B", "B", "B", "B", "B", "B", "B", "B", "B", "B", "B", "V", "V", "V", "V", "V", "V", "V", "V", "V", "V", "V", "V", "V", "V", "B", "B", "B", "B", "B", "B", "B", "B", "B", "B", "B", "B", "B", "B", "V", "V", "V", "V", "V", "V", "V", "V", "V", "V", "V", "V", "V", "V", "B", "B", "B", "B", "B", "B", "B", "B", "B", "B", "B", "B", "B", "B", "V", "V", "V", "V", "V", "V", "V", "V", "V", "V", "V", "V", "V", "V", "B", "B", "B", "B", "B", "B", "B", "B", "B", "B", "B", "B", "B", "B"], "cartesian_positions_angstrom": [[-10.266, 3.08, -14.89], [-12.466, 1.168, -14.935], [-14.673, 5.928, -14.927], [-8.068, 4.983, -14.855], [-1.47, 4.034, -14.899], [-3.669, 2.127, -14.864], [-5.865, 0.217, -14.83], [-15.011, 1.898, -14.696], [-12.809, 3.798, -14.666], [-10.615, 5.691, -14.64], [-1.831, -0.004, -14.649], [-8.409, 0.936, -14.611], [-4.009, 4.742, -14.605], [-6.21, 2.834, -14.587], [-10.487, 1.092, -13.902], [-12.69, 5.852, -13.93], [-1.664, 2.082, -13.886], [-8.287, 3.01, -13.846], [-14.868, 3.967, -13.912], [-6.084, 4.891, -13.817], [-3.879, 0.141, -13.817], [-9.42, 4.279, -13.243], [-11.583, 2.378, -13.286], [-2.727, 3.344, -13.267], [-7.19, 6.186, -13.22], [-13.796, 0.465, -13.31], [-0.584, 5.218, -13.268], [-4.971, 1.412, -13.186], [-13.628, 2.492, -12.675], [-0.446, 0.604, -12.641], [-11.484, 4.424, -12.434], [-4.752, 3.471, -12.481], [-9.263, 6.315, -12.475], [-7.044, 1.574, -12.444], [-2.611, 5.367, -12.43], [-9.596, 2.258, -12.322], [-11.838, 0.376, -12.396], [-2.921, 1.384, -12.273], [-13.964, 5.175, -12.326], [-0.652, 3.214, -12.251], [-7.438, 4.213, -12.224], [-5.174, 6.024, -12.209], [-11.749, 2.393, -11.018], [-5.038, 1.469, -10.992], [-0.585, 5.459, -10.994], [-7.344, 6.334, -10.84], [-9.601, 4.399, -10.905], [-2.712, 3.506, -10.814], [-14.278, 0.837, -10.888], [-10.314, 0.634, -10.453], [-13.79, 3.557, -10.522], [-12.458, 5.82, -10.422], [-6.02, 3.565, -10.398], [-1.257, 1.557, -10.468], [-8.257, 2.519, -10.332], [-3.374, 6.526, -10.38], [-0.046, 6.675, -8.497], [-7.661, 6.686, -8.418], [-9.53, 3.377, -8.338], [-2.04, 3.337, -8.398], [-11.506, 6.66, -8.292], [-13.508, 3.378, -8.213], [-9.572, 1.129, -7.467], [-3.804, 0.007, -8.115], [-5.807, 3.392, -8.099], [-13.483, 1.098, -7.534], [-0.093, 4.474, -7.523], [-1.875, 1.138, -7.455], [-5.788, 1.114, -7.473], [-11.509, 4.442, -7.477], [-7.721, 4.534, -7.415], [-3.848, 4.439, -7.404], [-5.77, 1.11, -5.104], [-7.693, 4.442, -5.104], [-1.923, 1.11, -5.104], [-3.846, 4.442, -5.104], [-13.462, 1.11, -5.104], [0.0, 4.442, -5.104], [-9.616, 1.11, -5.104], [-11.539, 4.442, -5.104], [-3.846, 2.221, -4.318], [-5.77, 5.552, -4.318], [0.0, 2.221, -4.318], [-1.923, 5.552, -4.318], [-11.539, 2.221, -4.318], [-13.462, 5.552, -4.318], [-7.693, 2.221, -4.318], [-9.616, 5.552, -4.318], [-3.846, 2.221, -1.963], [-5.77, 5.552, -1.963], [0.0, 2.221, -1.963], [-1.923, 5.552, -1.963], [-11.539, 2.221, -1.963], [-13.462, 5.552, -1.963], [-7.693, 2.221, -1.963], [-9.616, 5.552, -1.963], [-1.923, 3.331, -1.178], [-3.846, 0.0, -1.178], [-13.462, 3.331, -1.178], [0.0, 6.662, -1.178], [-9.616, 3.331, -1.178], [-11.539, 6.662, -1.178], [-5.77, 3.331, -1.178], [-7.693, 6.662, -1.178], [-1.923, 3.331, 1.178], [-3.846, 6.662, 1.178], [-13.462, 3.331, 1.178], [0.0, 6.662, 1.178], [-9.616, 3.331, 1.178], [-11.539, 6.662, 1.178], [-5.77, 3.331, 1.178], [-7.693, 6.662, 1.178], [0.0, 4.442, 1.963], [-1.923, 1.11, 1.963], [-11.539, 4.442, 1.963], [-13.462, 1.11, 1.963], [-7.693, 4.442, 1.963], [-9.616, 1.11, 1.963], [-3.846, 4.442, 1.963], [-5.77, 1.11, 1.963], [0.0, 4.442, 4.318], [-1.923, 1.11, 4.318], [-11.539, 4.442, 4.318], [-13.462, 1.11, 4.318], [-7.693, 4.442, 4.318], [-9.616, 1.11, 4.318], [-3.846, 4.442, 4.318], [-5.77, 1.11, 4.318], [-13.462, 5.552, 5.104], [0.0, 2.221, 5.104], [-9.616, 5.552, 5.104], [-11.539, 2.221, 5.104], [-5.77, 5.552, 5.104], [-7.693, 2.221, 5.104], [-1.923, 5.552, 5.104], [-3.846, 2.221, 5.104], [-13.456, 5.562, 7.389], [-9.585, 5.467, 7.428], [-0.022, 2.18, 7.413], [-5.782, 5.588, 7.455], [-3.806, 2.251, 7.504], [-11.552, 2.198, 7.508], [-1.825, 5.536, 7.503], [-13.53, 3.344, 8.133], [-3.776, -0.003, 8.212], [-7.734, 2.186, 7.55], [-5.766, 3.389, 8.267], [-11.505, 6.572, 8.185], [-15.273, 0.007, 8.364], [-9.68, 3.303, 8.422], [-1.849, 3.286, 8.382], [-7.744, 6.569, 8.399], [-14.001, 3.724, 10.375], [-3.097, 6.608, 10.442], [-5.224, 4.423, 10.429], [-1.107, 1.815, 10.458], [-9.585, 0.904, 10.371], [-11.624, 5.825, 10.404], [-7.185, 2.744, 10.418], [-10.136, 3.798, 10.779], [-14.791, 6.611, 10.796], [-7.896, 5.852, 10.809], [-1.281, 4.328, 10.843], [-12.488, 1.924, 10.996], [-3.544, 2.874, 11.073], [-5.818, 0.949, 10.994], [-14.66, 2.158, 12.232], [-12.345, 4.114, 12.201], [-3.535, 5.021, 12.306], [-10.082, 5.966, 12.247], [-1.398, 0.197, 12.28], [-5.74, 3.098, 12.384], [-7.988, 1.252, 12.308], [-12.76, 6.68, 12.444], [-8.28, 3.878, 12.442], [-10.514, 1.964, 12.472], [-6.094, 5.707, 12.481], [-14.903, 4.791, 12.496], [-3.919, 0.967, 12.559], [-1.711, 2.869, 12.639], [-12.583, 2.076, 13.183], [-1.555, 4.924, 13.262], [-5.97, 1.108, 13.262], [-3.751, 3.016, 13.29], [-14.772, 0.165, 13.26], [-10.345, 3.99, 13.241], [-8.129, 5.898, 13.262], [-13.659, 3.342, 13.82], [-11.449, 5.265, 13.822], [-2.659, 6.189, 13.9], [-4.845, 4.3, 13.898], [-0.475, 1.409, 13.881], [-7.067, 2.395, 13.89], [-9.262, 0.497, 13.857], [-11.331, 0.658, 14.591], [-13.52, 5.409, 14.608], [-9.135, 2.569, 14.611], [-4.724, 6.358, 14.643], [-6.927, 4.466, 14.625], [-0.326, 3.494, 14.649], [-2.526, 1.583, 14.666], [-11.675, 3.281, 14.839], [-13.867, 1.37, 14.859], [-0.674, 6.115, 14.9], [-2.868, 4.224, 14.905], [-5.076, 2.315, 14.91], [-9.471, 5.18, 14.866], [-7.274, 0.42, 14.887], [-4.931, 4.372, 15.669], [-13.717, 3.42, 15.639], [-2.726, 6.27, 15.677], [-7.137, 2.477, 15.658], [-11.531, 5.333, 15.629], [-0.526, 1.51, 15.673], [-9.338, 0.578, 15.638], [-6.035, 5.652, 16.262], [-14.818, 4.695, 16.258], [-3.83, 0.886, 16.276], [-8.24, 3.754, 16.247], [-12.632, 6.608, 16.241], [-1.63, 2.789, 16.278], [-10.444, 1.851, 16.237], [-3.686, 2.944, 17.048], [-12.495, 1.997, 17.021], [-1.486, 4.844, 17.049], [-5.892, 1.044, 17.032], [-10.302, 3.903, 17.011], [-14.68, 6.75, 17.039], [-8.098, 5.806, 17.019], [-8.446, 1.766, 17.26], [-1.834, 0.806, 17.292], [-6.244, 3.668, 17.272], [-10.643, 6.523, 17.255], [-15.02, 2.712, 17.281], [-4.035, 5.566, 17.282], [-12.832, 4.618, 17.26], [-6.098, 5.721, 18.042], [-14.879, 4.765, 18.059], [-3.891, 0.96, 18.054], [-8.308, 3.82, 18.032], [-12.692, 6.673, 18.044], [-1.687, 2.86, 18.066], [-10.504, 1.916, 18.032], [-7.204, 0.337, 18.635], [-0.594, 6.042, 18.671], [-4.997, 2.237, 18.648], [-9.412, 5.097, 18.633], [-13.794, 1.285, 18.664], [-2.79, 4.138, 18.665], [-11.608, 3.192, 18.645], [-4.852, 4.292, 19.424], [-13.655, 3.342, 19.446], [-2.652, 6.194, 19.438], [-7.06, 2.393, 19.404], [-11.467, 5.245, 19.422], [-0.456, 1.434, 19.451], [-9.265, 0.488, 19.402], [-9.613, 3.109, 19.648], [-3.0, 2.155, 19.678], [-7.411, 5.013, 19.644], [-11.805, 1.207, 19.666], [-0.798, 4.054, 19.691], [-5.202, 0.254, 19.657], [-13.99, 5.96, 19.686], [-7.264, 0.41, 20.412], [-0.657, 6.11, 20.469], [-5.06, 2.307, 20.426], [-9.473, 5.164, 20.417], [-13.851, 1.352, 20.467], [-2.857, 4.207, 20.453], [-11.666, 3.26, 20.444], [-8.368, 1.686, 21.01], [-1.762, 0.728, 21.071], [-6.17, 3.58, 21.016], [-10.573, 6.446, 21.023], [-14.954, 2.627, 21.084], [-3.96, 5.485, 21.037], [-12.767, 4.537, 21.071]]}}], "notes_on_the_results": {"notes": ["the search could add or remove atoms at the chemical potentials given, as if from a reservoir, and the interface energy includes what that gained; had the two crystals been their only source, with pure elements left over, the same cells would give 2.95 J/m², or less if those elements reacted in turn"]}, "run_times": ["structure search with the learned potential PET-MAD, 8 runs (237 to 312 atoms): 1,142 to 1,948 s each on 16 vCPUs (AMD EPYC, Intel Xeon).", "r²SCAN relaxation in our DFT code, 4 runs (237 to 278 atoms): 323 to 457 s each on 16 vCPUs (AMD EPYC, Intel Xeon).", "r²SCAN single point in our DFT code (269 atoms): 972 s on 60 vCPUs (AMD EPYC).", "r²SCAN single point in our DFT code, 2 runs (268 to 278 atoms): 109 to 209 s each on 60 vCPUs (AMD EPYC).", "r²SCAN single point in our DFT code (237 atoms): 221 s on 16 vCPUs (Intel Xeon)."]}